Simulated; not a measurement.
{"series": "XPS shifts: added H atoms in amorphous In–Ga–Zn oxide (In:Ga:Zn = 4:1:1)", "what_changes": "the site", "about": "These values are gathered from the members' own records, and the series may have further members that aren't given here. A pair of members is compared in the methods that have both. The methods disagree on it if two put it in opposite orders, each by more than any stated margin, and it's otherwise too close to tell if one is within that margin. Signs are counted likewise. A percentage is null where the mean size is within the margin. Agreement between methods doesn't show that they're right.", "quantities": [{"quantity": "the change from the perfect film in the mean initial-state shift of the O within 4 Å of the defect at charge −1, in eV", "methods_and_checks": ["Plane-wave PAW DFT in VASP 6.6.1, with the potentials In_d, Ga_d_GW, Zn, O and H, at 450 eV, in a periodic amorphous cell of about 72 metal atoms, made self-consistent at the one k-point (¼, ¼, ¼). Each run begins with a rough one in PBEsol, which in a charged cell gives a BRMIX warning, as it starts from neutral atoms. Every run is a single point at a structure that r²SCAN relaxed in our DFT code, in a cell that a learned potential had quenched. A defect's structure is a minimum from a search about one site. It needn't be the lowest there, nor its charge the stable one. The cell has one defect for about 100 O, and a uniform background cancels any charge. Its O are matched to the perfect film's by the least movement, which also names any vacant site, and a distance from the defect is from the nearest of that site and its H. r²SCAN and LAK are meta-GGAs, and HSE06 is a screened hybrid. A shift is a core electron's binding energy, as XPS sees it, less its element's mean in the perfect cell. An initial-state shift has no hole, and is that of the depth of r²SCAN's 1s level, for the metals too. A shift with the hole comes from the cost in total energy of taking an electron from one atom's O 1s, In 3d, Ga 2p or Zn 2p shell and out of the cell, while the valence electrons relax, without spin, and the atoms and the other core electrons are held. That cost less the 1s level's depth is set against its mean over eight O, or two atoms of that metal, drawn at random from the perfect cell, and the difference is added to the initial-state shift. A defect's cell is aligned with the perfect one on the levels of the half of the atoms that lie furthest from the defect. The atoms described are any hydroxyl's O, the nearest metal to any H on metal and, where electrons are trapped, the nearby metal or pair of metals whose spheres gain most s electrons in r²SCAN. Beside an H, those must also match the metals that hold the electrons in our DFT code. If that leaves no O or no metal, the most changed one is added, which is that within 4 Å whose 1s level the defect moves most, up or down. In, Ga and Zn count as bonded to O within 2.65, 2.35 and 2.5 Å, and to H within 2.45, 2.2 and 2.25, and H to O within 1.3. An initial-state shift can have the wrong sign beside a defect: in our first 450 or so defects, r²SCAN's hole added 0.4 to 1.0 eV at a hydroxyl, and took 0.3 to 1.0 eV from a metal with trapped electrons, 0.2 ± 0.1 from a hydride's metal and 0.1 ± 0.2 from an O beside a vacancy. Beside a charged defect that was alone, with no free carriers, the shifts would be roughly 0.2 eV higher for each positive charge and lower for each negative one, which can be 100% of them, and that isn't added. The few drawn atoms leave the zero of the shifts with a hole unsure by about 0.04 eV, or 8% of a shift of 0.5 eV. In five defects' cells, a cutoff of 600 eV or four k-points moved r²SCAN's shifts by at most 0.01 eV, or 2% of their mean size. Between gases, such shifts were within about 5% of those of PySCF with all electrons, though each metal had only two or three gases. No larger cell was tried, and no second code has repeated a film. Against hydroxyls' measured O 1s shifts in eight crystalline hydroxides and oxyhydroxides, r²SCAN's were 14% (0.16 eV) off on average, mostly too small, which passes our bar of 25%. LAK's and HSE06's were 12% off. In amorphous InGaZnO₄, ZnGa₂O₄ and ZnAl₂O₄, seven separations of O 1s from a metal's line, less the same in that metal's own oxide, were 92% (0.23 eV) off in r²SCAN, which misses that bar, though the sources themselves scatter by 0.1 to 0.3 eV. The shifts of metal–metal bonds in GaSe and InSe had the right sign and were 33% too small, but are too few for a test. No shift at a vacancy or a hydride was checked."], "members": [{"member": "cell 1, site 126", "note": "Its form is of a sort that usually isn't the lowest at this charge.", "r²SCAN": -0.09}, {"member": "cell 1, site 134", "note": "Its form is of a sort that usually isn't the lowest at this charge. Its form relaxes to another structure in HSE06.", "r²SCAN": -0.07}, {"member": "cell 1, site 140", "note": "Its form is of a sort that usually isn't the lowest at this charge.", "r²SCAN": -0.09}, {"member": "cell 1, site 98", "note": "Its form leaves a lasting rearrangement of the film. Its form is of a sort that usually isn't the lowest at this charge. Its form relaxes to another structure in HSE06.", "r²SCAN": -0.14}, {"member": "cell 2, site 130", "note": "Its form is of a sort that usually isn't the lowest at this charge.", "r²SCAN": -0.15}, {"member": "cell 2, site 136", "note": "Its form is of a sort that usually isn't the lowest at this charge.", "r²SCAN": -0.06}, {"member": "cell 2, site 167", "note": "Its form is of a sort that usually isn't the lowest at this charge.", "r²SCAN": -0.17}, {"member": "cell 2, site 171", "note": "Its form is of a sort that usually isn't the lowest at this charge.", "r²SCAN": -0.09}, {"member": "cell 3, site 163", "note": "Its form leaves a lasting rearrangement of the film. Its form is of a sort that usually isn't the lowest at this charge.", "r²SCAN": 0.3}, {"member": "cell 3, site 165", "note": "Its form leaves a lasting rearrangement of the film. Its form is of a sort that usually isn't the lowest at this charge.", "r²SCAN": 0.11}, {"member": "cell 3, site 166", "note": "Its form is of a sort that usually isn't the lowest at this charge.", "r²SCAN": -0.09}, {"member": "cell 3, site 84", "note": "Its form is of a sort that usually isn't the lowest at this charge.", "r²SCAN": -0.15}, {"member": "cell 4, site 133", "note": "Its form is of a sort that usually isn't the lowest at this charge.", "r²SCAN": -0.18}, {"member": "cell 4, site 160", "note": "Its form is of a sort that usually isn't the lowest at this charge.", "r²SCAN": -0.16}, {"member": "cell 4, site 168", "note": "Its form leaves a lasting rearrangement of the film. Its form is of a sort that usually isn't the lowest at this charge.", "r²SCAN": -0.22}, {"member": "cell 4, site 98", "note": "Its form leaves a lasting rearrangement of the film. Its form is of a sort that usually isn't the lowest at this charge.", "r²SCAN": -0.01}, {"member": "cell 5, site 103", "note": "Its form is of a sort that usually isn't the lowest at this charge.", "r²SCAN": 0.06}, {"member": "cell 5, site 151", "note": "Its form is of a sort that usually isn't the lowest at this charge.", "r²SCAN": -0.14}, {"member": "cell 5, site 157", "note": "Its form is of a sort that usually isn't the lowest at this charge.", "r²SCAN": -0.11}, {"member": "cell 5, site 165", "note": "Its form is of a sort that usually isn't the lowest at this charge.", "r²SCAN": -0.08}, {"member": "cell 6, site 143", "note": "Its form leaves a lasting rearrangement of the film. Its form is of a sort that usually isn't the lowest at this charge.", "r²SCAN": 0.05}, {"member": "cell 6, site 170", "note": "Its form leaves a lasting rearrangement of the film. Its form is of a sort that usually isn't the lowest at this charge.", "r²SCAN": -0.04}, {"member": "cell 6, site 173", "note": "Its form leaves a lasting rearrangement of the film. Its form is of a sort that usually isn't the lowest at this charge.", "r²SCAN": 0.06}, {"member": "cell 6, site 86", "note": "Its form leaves a lasting rearrangement of the film. Its form is of a sort that usually isn't the lowest at this charge.", "r²SCAN": 0.06}, {"member": "cell 7, site 106", "note": "Its form is of a sort that usually isn't the lowest at this charge.", "r²SCAN": -0.23}, {"member": "cell 7, site 130", "note": "Its form is of a sort that usually isn't the lowest at this charge.", "r²SCAN": -0.11}, {"member": "cell 7, site 164", "note": "Its form is of a sort that usually isn't the lowest at this charge.", "r²SCAN": 0.02}, {"member": "cell 7, site 169", "note": "Its form is of a sort that usually isn't the lowest at this charge.", "r²SCAN": 0.04}]}, {"quantity": "the change from the perfect film in the number of the cell's O with an initial-state shift of over +0.8 eV at charge −1", "methods_and_checks": ["Plane-wave PAW DFT in VASP 6.6.1, with the potentials In_d, Ga_d_GW, Zn, O and H, at 450 eV, in a periodic amorphous cell of about 72 metal atoms, made self-consistent at the one k-point (¼, ¼, ¼). Each run begins with a rough one in PBEsol, which in a charged cell gives a BRMIX warning, as it starts from neutral atoms. Every run is a single point at a structure that r²SCAN relaxed in our DFT code, in a cell that a learned potential had quenched. A defect's structure is a minimum from a search about one site. It needn't be the lowest there, nor its charge the stable one. The cell has one defect for about 100 O, and a uniform background cancels any charge. Its O are matched to the perfect film's by the least movement, which also names any vacant site, and a distance from the defect is from the nearest of that site and its H. r²SCAN and LAK are meta-GGAs, and HSE06 is a screened hybrid. A shift is a core electron's binding energy, as XPS sees it, less its element's mean in the perfect cell. An initial-state shift has no hole, and is that of the depth of r²SCAN's 1s level, for the metals too. A shift with the hole comes from the cost in total energy of taking an electron from one atom's O 1s, In 3d, Ga 2p or Zn 2p shell and out of the cell, while the valence electrons relax, without spin, and the atoms and the other core electrons are held. That cost less the 1s level's depth is set against its mean over eight O, or two atoms of that metal, drawn at random from the perfect cell, and the difference is added to the initial-state shift. A defect's cell is aligned with the perfect one on the levels of the half of the atoms that lie furthest from the defect. The atoms described are any hydroxyl's O, the nearest metal to any H on metal and, where electrons are trapped, the nearby metal or pair of metals whose spheres gain most s electrons in r²SCAN. Beside an H, those must also match the metals that hold the electrons in our DFT code. If that leaves no O or no metal, the most changed one is added, which is that within 4 Å whose 1s level the defect moves most, up or down. In, Ga and Zn count as bonded to O within 2.65, 2.35 and 2.5 Å, and to H within 2.45, 2.2 and 2.25, and H to O within 1.3. An initial-state shift can have the wrong sign beside a defect: in our first 450 or so defects, r²SCAN's hole added 0.4 to 1.0 eV at a hydroxyl, and took 0.3 to 1.0 eV from a metal with trapped electrons, 0.2 ± 0.1 from a hydride's metal and 0.1 ± 0.2 from an O beside a vacancy. Beside a charged defect that was alone, with no free carriers, the shifts would be roughly 0.2 eV higher for each positive charge and lower for each negative one, which can be 100% of them, and that isn't added. The few drawn atoms leave the zero of the shifts with a hole unsure by about 0.04 eV, or 8% of a shift of 0.5 eV. In five defects' cells, a cutoff of 600 eV or four k-points moved r²SCAN's shifts by at most 0.01 eV, or 2% of their mean size. Between gases, such shifts were within about 5% of those of PySCF with all electrons, though each metal had only two or three gases. No larger cell was tried, and no second code has repeated a film. Against hydroxyls' measured O 1s shifts in eight crystalline hydroxides and oxyhydroxides, r²SCAN's were 14% (0.16 eV) off on average, mostly too small, which passes our bar of 25%. LAK's and HSE06's were 12% off. In amorphous InGaZnO₄, ZnGa₂O₄ and ZnAl₂O₄, seven separations of O 1s from a metal's line, less the same in that metal's own oxide, were 92% (0.23 eV) off in r²SCAN, which misses that bar, though the sources themselves scatter by 0.1 to 0.3 eV. The shifts of metal–metal bonds in GaSe and InSe had the right sign and were 33% too small, but are too few for a test. No shift at a vacancy or a hydride was checked."], "members": [{"member": "cell 1, site 126", "note": "Its form is of a sort that usually isn't the lowest at this charge.", "r²SCAN": 0.0}, {"member": "cell 1, site 134", "note": "Its form is of a sort that usually isn't the lowest at this charge. Its form relaxes to another structure in HSE06.", "r²SCAN": 0.0}, {"member": "cell 1, site 140", "note": "Its form is of a sort that usually isn't the lowest at this charge.", "r²SCAN": -1.0}, {"member": "cell 1, site 98", "note": "Its form leaves a lasting rearrangement of the film. Its form is of a sort that usually isn't the lowest at this charge. Its form relaxes to another structure in HSE06.", "r²SCAN": 0.0}, {"member": "cell 2, site 130", "note": "Its form is of a sort that usually isn't the lowest at this charge.", "r²SCAN": 0.0}, {"member": "cell 2, site 136", "note": "Its form is of a sort that usually isn't the lowest at this charge.", "r²SCAN": 0.0}, {"member": "cell 2, site 167", "note": "Its form is of a sort that usually isn't the lowest at this charge.", "r²SCAN": 0.0}, {"member": "cell 2, site 171", "note": "Its form is of a sort that usually isn't the lowest at this charge.", "r²SCAN": 0.0}, {"member": "cell 3, site 163", "note": "Its form leaves a lasting rearrangement of the film. Its form is of a sort that usually isn't the lowest at this charge.", "r²SCAN": 1.0}, {"member": "cell 3, site 165", "note": "Its form leaves a lasting rearrangement of the film. Its form is of a sort that usually isn't the lowest at this charge.", "r²SCAN": 1.0}, {"member": "cell 3, site 166", "note": "Its form is of a sort that usually isn't the lowest at this charge.", "r²SCAN": 0.0}, {"member": "cell 3, site 84", "note": "Its form is of a sort that usually isn't the lowest at this charge.", "r²SCAN": -1.0}, {"member": "cell 4, site 133", "note": "Its form is of a sort that usually isn't the lowest at this charge.", "r²SCAN": 0.0}, {"member": "cell 4, site 160", "note": "Its form is of a sort that usually isn't the lowest at this charge.", "r²SCAN": 1.0}, {"member": "cell 4, site 168", "note": "Its form leaves a lasting rearrangement of the film. Its form is of a sort that usually isn't the lowest at this charge.", "r²SCAN": 0.0}, {"member": "cell 4, site 98", "note": "Its form leaves a lasting rearrangement of the film. Its form is of a sort that usually isn't the lowest at this charge.", "r²SCAN": 0.0}, {"member": "cell 5, site 103", "note": "Its form is of a sort that usually isn't the lowest at this charge.", "r²SCAN": 0.0}, {"member": "cell 5, site 151", "note": "Its form is of a sort that usually isn't the lowest at this charge.", "r²SCAN": -1.0}, {"member": "cell 5, site 157", "note": "Its form is of a sort that usually isn't the lowest at this charge.", "r²SCAN": -1.0}, {"member": "cell 5, site 165", "note": "Its form is of a sort that usually isn't the lowest at this charge.", "r²SCAN": 0.0}, {"member": "cell 6, site 143", "note": "Its form leaves a lasting rearrangement of the film. Its form is of a sort that usually isn't the lowest at this charge.", "r²SCAN": 0.0}, {"member": "cell 6, site 170", "note": "Its form leaves a lasting rearrangement of the film. Its form is of a sort that usually isn't the lowest at this charge.", "r²SCAN": 0.0}, {"member": "cell 6, site 173", "note": "Its form leaves a lasting rearrangement of the film. Its form is of a sort that usually isn't the lowest at this charge.", "r²SCAN": 0.0}, {"member": "cell 6, site 86", "note": "Its form leaves a lasting rearrangement of the film. Its form is of a sort that usually isn't the lowest at this charge.", "r²SCAN": 0.0}, {"member": "cell 7, site 106", "note": "Its form is of a sort that usually isn't the lowest at this charge.", "r²SCAN": 1.0}, {"member": "cell 7, site 130", "note": "Its form is of a sort that usually isn't the lowest at this charge.", "r²SCAN": 0.0}, {"member": "cell 7, site 164", "note": "Its form is of a sort that usually isn't the lowest at this charge.", "r²SCAN": 0.0}, {"member": "cell 7, site 169", "note": "Its form is of a sort that usually isn't the lowest at this charge.", "r²SCAN": 0.0}]}, {"quantity": "the change from the perfect film in the mean initial-state shift of the O other than a hydroxyl's within 4 Å of the defect at charge −1 (with two electrons trapped on metals), in eV", "methods_and_checks": ["Plane-wave PAW DFT in VASP 6.6.1, with the potentials In_d, Ga_d_GW, Zn, O and H, at 450 eV, in a periodic amorphous cell of about 72 metal atoms, made self-consistent at the one k-point (¼, ¼, ¼). Each run begins with a rough one in PBEsol, which in a charged cell gives a BRMIX warning, as it starts from neutral atoms. Every run is a single point at a structure that r²SCAN relaxed in our DFT code, in a cell that a learned potential had quenched. A defect's structure is a minimum from a search about one site. It needn't be the lowest there, nor its charge the stable one. The cell has one defect for about 100 O, and a uniform background cancels any charge. Its O are matched to the perfect film's by the least movement, which also names any vacant site, and a distance from the defect is from the nearest of that site and its H. r²SCAN and LAK are meta-GGAs, and HSE06 is a screened hybrid. A shift is a core electron's binding energy, as XPS sees it, less its element's mean in the perfect cell. An initial-state shift has no hole, and is that of the depth of r²SCAN's 1s level, for the metals too. A shift with the hole comes from the cost in total energy of taking an electron from one atom's O 1s, In 3d, Ga 2p or Zn 2p shell and out of the cell, while the valence electrons relax, without spin, and the atoms and the other core electrons are held. That cost less the 1s level's depth is set against its mean over eight O, or two atoms of that metal, drawn at random from the perfect cell, and the difference is added to the initial-state shift. A defect's cell is aligned with the perfect one on the levels of the half of the atoms that lie furthest from the defect. The atoms described are any hydroxyl's O, the nearest metal to any H on metal and, where electrons are trapped, the nearby metal or pair of metals whose spheres gain most s electrons in r²SCAN. Beside an H, those must also match the metals that hold the electrons in our DFT code. If that leaves no O or no metal, the most changed one is added, which is that within 4 Å whose 1s level the defect moves most, up or down. In, Ga and Zn count as bonded to O within 2.65, 2.35 and 2.5 Å, and to H within 2.45, 2.2 and 2.25, and H to O within 1.3. An initial-state shift can have the wrong sign beside a defect: in our first 450 or so defects, r²SCAN's hole added 0.4 to 1.0 eV at a hydroxyl, and took 0.3 to 1.0 eV from a metal with trapped electrons, 0.2 ± 0.1 from a hydride's metal and 0.1 ± 0.2 from an O beside a vacancy. Beside a charged defect that was alone, with no free carriers, the shifts would be roughly 0.2 eV higher for each positive charge and lower for each negative one, which can be 100% of them, and that isn't added. The few drawn atoms leave the zero of the shifts with a hole unsure by about 0.04 eV, or 8% of a shift of 0.5 eV. In five defects' cells, a cutoff of 600 eV or four k-points moved r²SCAN's shifts by at most 0.01 eV, or 2% of their mean size. Between gases, such shifts were within about 5% of those of PySCF with all electrons, though each metal had only two or three gases. No larger cell was tried, and no second code has repeated a film. Against hydroxyls' measured O 1s shifts in eight crystalline hydroxides and oxyhydroxides, r²SCAN's were 14% (0.16 eV) off on average, mostly too small, which passes our bar of 25%. LAK's and HSE06's were 12% off. In amorphous InGaZnO₄, ZnGa₂O₄ and ZnAl₂O₄, seven separations of O 1s from a metal's line, less the same in that metal's own oxide, were 92% (0.23 eV) off in r²SCAN, which misses that bar, though the sources themselves scatter by 0.1 to 0.3 eV. The shifts of metal–metal bonds in GaSe and InSe had the right sign and were 33% too small, but are too few for a test. No shift at a vacancy or a hydride was checked."], "members": [{"member": "cell 1, site 126", "note": "Its form is shallow in r²SCAN, and may ionise in a larger cell. Its form is of a sort that in HSE06 is almost never as stable as charge +1, except in Ga-rich films with no In.", "r²SCAN": -0.01}, {"member": "cell 1, site 134", "note": "Its form is shallow in r²SCAN, and may ionise in a larger cell. Its form leaves a lasting rearrangement of the film. Its form is of a sort that in HSE06 is almost never as stable as charge +1, except in Ga-rich films with no In.", "r²SCAN": 0.01}, {"member": "cell 1, site 140", "note": "Its form is shallow in r²SCAN, and may ionise in a larger cell. Its form is of a sort that in HSE06 is almost never as stable as charge +1, except in Ga-rich films with no In.", "r²SCAN": 0.01}, {"member": "cell 1, site 98", "note": "Its form leaves a lasting rearrangement of the film. Its form is of a sort that in HSE06 is almost never as stable as charge +1, except in Ga-rich films with no In.", "r²SCAN": -0.14}, {"member": "cell 2, site 130", "note": "Its form is shallow in r²SCAN, and may ionise in a larger cell. Its form is of a sort that in HSE06 is almost never as stable as charge +1, except in Ga-rich films with no In.", "r²SCAN": -0.19}, {"member": "cell 2, site 136", "note": "Its form is of a sort that in HSE06 is almost never as stable as charge +1, except in Ga-rich films with no In.", "r²SCAN": -0.01}, {"member": "cell 2, site 167", "note": "Its form leaves a lasting rearrangement of the film. Its form lies over another that a wider search found at its site. Its form is of a sort that in HSE06 is almost never as stable as charge +1, except in Ga-rich films with no In.", "r²SCAN": -0.11}, {"member": "cell 2, site 167, from a search of the whole cell", "note": "Its form leaves a lasting rearrangement of the film. Its form is of a sort that in HSE06 is almost never as stable as charge +1, except in Ga-rich films with no In.", "r²SCAN": 0.05}, {"member": "cell 2, site 171", "note": "Its form leaves a lasting rearrangement of the film. Its form is of a sort that in HSE06 is almost never as stable as charge +1, except in Ga-rich films with no In.", "r²SCAN": -0.1}, {"member": "cell 3, site 163", "note": "Its form leaves a lasting rearrangement of the film. Its form lies over another that a wider search found at its site. Its form is of a sort that in HSE06 is almost never as stable as charge +1, except in Ga-rich films with no In. Its form relaxes to another structure in HSE06.", "r²SCAN": 0.11}, {"member": "cell 3, site 163, from a search of the whole cell", "note": "Its form is shallow in r²SCAN, and may ionise in a larger cell. Its form is of a sort that in HSE06 is almost never as stable as charge +1, except in Ga-rich films with no In.", "r²SCAN": -0.11}, {"member": "cell 3, site 165", "note": "Its form is of a sort that in HSE06 is almost never as stable as charge +1, except in Ga-rich films with no In.", "r²SCAN": -0.03}, {"member": "cell 3, site 166", "note": "Its form leaves a lasting rearrangement of the film. Its form is of a sort that in HSE06 is almost never as stable as charge +1, except in Ga-rich films with no In.", "r²SCAN": -0.03}, {"member": "cell 3, site 84", "note": "Its form leaves a lasting rearrangement of the film. Its form is of a sort that in HSE06 is almost never as stable as charge +1, except in Ga-rich films with no In.", "r²SCAN": -0.2}, {"member": "cell 4, site 133", "note": "Its form is shallow in r²SCAN, and may ionise in a larger cell. Its form is of a sort that in HSE06 is almost never as stable as charge +1, except in Ga-rich films with no In.", "r²SCAN": -0.02}, {"member": "cell 4, site 160", "note": "Its form is shallow in r²SCAN, and may ionise in a larger cell. Its form is of a sort that in HSE06 is almost never as stable as charge +1, except in Ga-rich films with no In.", "r²SCAN": -0.09}, {"member": "cell 4, site 168", "note": "Its form is shallow in r²SCAN, and may ionise in a larger cell. Its form leaves a lasting rearrangement of the film. Its form is of a sort that in HSE06 is almost never as stable as charge +1, except in Ga-rich films with no In.", "r²SCAN": -0.13}, {"member": "cell 4, site 98", "note": "Its form is shallow in r²SCAN, and may ionise in a larger cell. Its form is of a sort that in HSE06 is almost never as stable as charge +1, except in Ga-rich films with no In.", "r²SCAN": -0.08}, {"member": "cell 5, site 103", "note": "Its form is shallow in r²SCAN, and may ionise in a larger cell. Its form lies over another that a wider search found at its site. Its form is of a sort that in HSE06 is almost never as stable as charge +1, except in Ga-rich films with no In.", "r²SCAN": 0.0}, {"member": "cell 5, site 151", "note": "Its form is shallow in r²SCAN, and may ionise in a larger cell. Its form leaves a lasting rearrangement of the film. Its form is of a sort that in HSE06 is almost never as stable as charge +1, except in Ga-rich films with no In.", "r²SCAN": 0.06}, {"member": "cell 5, site 157", "note": "Its form is of a sort that in HSE06 is almost never as stable as charge +1, except in Ga-rich films with no In. Its form relaxes to another structure in HSE06.", "r²SCAN": 0.05}, {"member": "cell 5, site 165", "note": "Its form leaves a lasting rearrangement of the film. Its form is of a sort that in HSE06 is almost never as stable as charge +1, except in Ga-rich films with no In.", "r²SCAN": 0.02}, {"member": "cell 6, site 143", "note": "Its form leaves a lasting rearrangement of the film. Its form is of a sort that in HSE06 is almost never as stable as charge +1, except in Ga-rich films with no In.", "r²SCAN": 0.08}, {"member": "cell 6, site 170", "note": "Its form leaves a lasting rearrangement of the film. Its form is of a sort that in HSE06 is almost never as stable as charge +1, except in Ga-rich films with no In.", "r²SCAN": 0.13}, {"member": "cell 6, site 173", "note": "Its form is shallow in r²SCAN, and may ionise in a larger cell. Its form is of a sort that in HSE06 is almost never as stable as charge +1, except in Ga-rich films with no In.", "r²SCAN": -0.07}, {"member": "cell 6, site 86", "note": "Its form is shallow in r²SCAN, and may ionise in a larger cell. Its form leaves a lasting rearrangement of the film. Its form is of a sort that in HSE06 is almost never as stable as charge +1, except in Ga-rich films with no In.", "r²SCAN": 0.1}, {"member": "cell 7, site 106", "note": "Its form leaves a lasting rearrangement of the film. Its form is of a sort that in HSE06 is almost never as stable as charge +1, except in Ga-rich films with no In.", "r²SCAN": -0.04}, {"member": "cell 7, site 130", "note": "Its form is shallow in r²SCAN, and may ionise in a larger cell. Its form lies over another that a wider search found at its site. Its form is of a sort that in HSE06 is almost never as stable as charge +1, except in Ga-rich films with no In. Its form relaxes to another structure in HSE06.", "r²SCAN": 0.01}, {"member": "cell 7, site 164", "note": "Its form is shallow in r²SCAN, and may ionise in a larger cell. Its form is of a sort that in HSE06 is almost never as stable as charge +1, except in Ga-rich films with no In.", "r²SCAN": -0.04}, {"member": "cell 7, site 169", "note": "Its form leaves a lasting rearrangement of the film. Its form is of a sort that in HSE06 is almost never as stable as charge +1, except in Ga-rich films with no In.", "r²SCAN": 0.06}]}, {"quantity": "the change from the perfect film in the number of the cell's O other than a hydroxyl's with an initial-state shift of over +0.8 eV at charge −1 (with two electrons trapped on metals)", "methods_and_checks": ["Plane-wave PAW DFT in VASP 6.6.1, with the potentials In_d, Ga_d_GW, Zn, O and H, at 450 eV, in a periodic amorphous cell of about 72 metal atoms, made self-consistent at the one k-point (¼, ¼, ¼). Each run begins with a rough one in PBEsol, which in a charged cell gives a BRMIX warning, as it starts from neutral atoms. Every run is a single point at a structure that r²SCAN relaxed in our DFT code, in a cell that a learned potential had quenched. A defect's structure is a minimum from a search about one site. It needn't be the lowest there, nor its charge the stable one. The cell has one defect for about 100 O, and a uniform background cancels any charge. Its O are matched to the perfect film's by the least movement, which also names any vacant site, and a distance from the defect is from the nearest of that site and its H. r²SCAN and LAK are meta-GGAs, and HSE06 is a screened hybrid. A shift is a core electron's binding energy, as XPS sees it, less its element's mean in the perfect cell. An initial-state shift has no hole, and is that of the depth of r²SCAN's 1s level, for the metals too. A shift with the hole comes from the cost in total energy of taking an electron from one atom's O 1s, In 3d, Ga 2p or Zn 2p shell and out of the cell, while the valence electrons relax, without spin, and the atoms and the other core electrons are held. That cost less the 1s level's depth is set against its mean over eight O, or two atoms of that metal, drawn at random from the perfect cell, and the difference is added to the initial-state shift. A defect's cell is aligned with the perfect one on the levels of the half of the atoms that lie furthest from the defect. The atoms described are any hydroxyl's O, the nearest metal to any H on metal and, where electrons are trapped, the nearby metal or pair of metals whose spheres gain most s electrons in r²SCAN. Beside an H, those must also match the metals that hold the electrons in our DFT code. If that leaves no O or no metal, the most changed one is added, which is that within 4 Å whose 1s level the defect moves most, up or down. In, Ga and Zn count as bonded to O within 2.65, 2.35 and 2.5 Å, and to H within 2.45, 2.2 and 2.25, and H to O within 1.3. An initial-state shift can have the wrong sign beside a defect: in our first 450 or so defects, r²SCAN's hole added 0.4 to 1.0 eV at a hydroxyl, and took 0.3 to 1.0 eV from a metal with trapped electrons, 0.2 ± 0.1 from a hydride's metal and 0.1 ± 0.2 from an O beside a vacancy. Beside a charged defect that was alone, with no free carriers, the shifts would be roughly 0.2 eV higher for each positive charge and lower for each negative one, which can be 100% of them, and that isn't added. The few drawn atoms leave the zero of the shifts with a hole unsure by about 0.04 eV, or 8% of a shift of 0.5 eV. In five defects' cells, a cutoff of 600 eV or four k-points moved r²SCAN's shifts by at most 0.01 eV, or 2% of their mean size. Between gases, such shifts were within about 5% of those of PySCF with all electrons, though each metal had only two or three gases. No larger cell was tried, and no second code has repeated a film. Against hydroxyls' measured O 1s shifts in eight crystalline hydroxides and oxyhydroxides, r²SCAN's were 14% (0.16 eV) off on average, mostly too small, which passes our bar of 25%. LAK's and HSE06's were 12% off. In amorphous InGaZnO₄, ZnGa₂O₄ and ZnAl₂O₄, seven separations of O 1s from a metal's line, less the same in that metal's own oxide, were 92% (0.23 eV) off in r²SCAN, which misses that bar, though the sources themselves scatter by 0.1 to 0.3 eV. The shifts of metal–metal bonds in GaSe and InSe had the right sign and were 33% too small, but are too few for a test. No shift at a vacancy or a hydride was checked."], "members": [{"member": "cell 1, site 126", "note": "Its form is shallow in r²SCAN, and may ionise in a larger cell. Its form is of a sort that in HSE06 is almost never as stable as charge +1, except in Ga-rich films with no In.", "r²SCAN": -1.0}, {"member": "cell 1, site 134", "note": "Its form is shallow in r²SCAN, and may ionise in a larger cell. Its form leaves a lasting rearrangement of the film. Its form is of a sort that in HSE06 is almost never as stable as charge +1, except in Ga-rich films with no In.", "r²SCAN": 1.0}, {"member": "cell 1, site 140", "note": "Its form is shallow in r²SCAN, and may ionise in a larger cell. Its form is of a sort that in HSE06 is almost never as stable as charge +1, except in Ga-rich films with no In.", "r²SCAN": 0.0}, {"member": "cell 1, site 98", "note": "Its form leaves a lasting rearrangement of the film. Its form is of a sort that in HSE06 is almost never as stable as charge +1, except in Ga-rich films with no In.", "r²SCAN": -1.0}, {"member": "cell 2, site 130", "note": "Its form is shallow in r²SCAN, and may ionise in a larger cell. Its form is of a sort that in HSE06 is almost never as stable as charge +1, except in Ga-rich films with no In.", "r²SCAN": 0.0}, {"member": "cell 2, site 136", "note": "Its form is of a sort that in HSE06 is almost never as stable as charge +1, except in Ga-rich films with no In.", "r²SCAN": -1.0}, {"member": "cell 2, site 167", "note": "Its form leaves a lasting rearrangement of the film. Its form lies over another that a wider search found at its site. Its form is of a sort that in HSE06 is almost never as stable as charge +1, except in Ga-rich films with no In.", "r²SCAN": -1.0}, {"member": "cell 2, site 167, from a search of the whole cell", "note": "Its form leaves a lasting rearrangement of the film. Its form is of a sort that in HSE06 is almost never as stable as charge +1, except in Ga-rich films with no In.", "r²SCAN": 2.0}, {"member": "cell 2, site 171", "note": "Its form leaves a lasting rearrangement of the film. Its form is of a sort that in HSE06 is almost never as stable as charge +1, except in Ga-rich films with no In.", "r²SCAN": -1.0}, {"member": "cell 3, site 163", "note": "Its form leaves a lasting rearrangement of the film. Its form lies over another that a wider search found at its site. Its form is of a sort that in HSE06 is almost never as stable as charge +1, except in Ga-rich films with no In. Its form relaxes to another structure in HSE06.", "r²SCAN": -1.0}, {"member": "cell 3, site 163, from a search of the whole cell", "note": "Its form is shallow in r²SCAN, and may ionise in a larger cell. Its form is of a sort that in HSE06 is almost never as stable as charge +1, except in Ga-rich films with no In.", "r²SCAN": -2.0}, {"member": "cell 3, site 165", "note": "Its form is of a sort that in HSE06 is almost never as stable as charge +1, except in Ga-rich films with no In.", "r²SCAN": -1.0}, {"member": "cell 3, site 166", "note": "Its form leaves a lasting rearrangement of the film. Its form is of a sort that in HSE06 is almost never as stable as charge +1, except in Ga-rich films with no In.", "r²SCAN": 0.0}, {"member": "cell 3, site 84", "note": "Its form leaves a lasting rearrangement of the film. Its form is of a sort that in HSE06 is almost never as stable as charge +1, except in Ga-rich films with no In.", "r²SCAN": -2.0}, {"member": "cell 4, site 133", "note": "Its form is shallow in r²SCAN, and may ionise in a larger cell. Its form is of a sort that in HSE06 is almost never as stable as charge +1, except in Ga-rich films with no In.", "r²SCAN": 0.0}, {"member": "cell 4, site 160", "note": "Its form is shallow in r²SCAN, and may ionise in a larger cell. Its form is of a sort that in HSE06 is almost never as stable as charge +1, except in Ga-rich films with no In.", "r²SCAN": 0.0}, {"member": "cell 4, site 168", "note": "Its form is shallow in r²SCAN, and may ionise in a larger cell. Its form leaves a lasting rearrangement of the film. Its form is of a sort that in HSE06 is almost never as stable as charge +1, except in Ga-rich films with no In.", "r²SCAN": 0.0}, {"member": "cell 4, site 98", "note": "Its form is shallow in r²SCAN, and may ionise in a larger cell. Its form is of a sort that in HSE06 is almost never as stable as charge +1, except in Ga-rich films with no In.", "r²SCAN": 0.0}, {"member": "cell 5, site 103", "note": "Its form is shallow in r²SCAN, and may ionise in a larger cell. Its form lies over another that a wider search found at its site. Its form is of a sort that in HSE06 is almost never as stable as charge +1, except in Ga-rich films with no In.", "r²SCAN": 0.0}, {"member": "cell 5, site 151", "note": "Its form is shallow in r²SCAN, and may ionise in a larger cell. Its form leaves a lasting rearrangement of the film. Its form is of a sort that in HSE06 is almost never as stable as charge +1, except in Ga-rich films with no In.", "r²SCAN": 0.0}, {"member": "cell 5, site 157", "note": "Its form is of a sort that in HSE06 is almost never as stable as charge +1, except in Ga-rich films with no In. Its form relaxes to another structure in HSE06.", "r²SCAN": -1.0}, {"member": "cell 5, site 165", "note": "Its form leaves a lasting rearrangement of the film. Its form is of a sort that in HSE06 is almost never as stable as charge +1, except in Ga-rich films with no In.", "r²SCAN": 0.0}, {"member": "cell 6, site 143", "note": "Its form leaves a lasting rearrangement of the film. Its form is of a sort that in HSE06 is almost never as stable as charge +1, except in Ga-rich films with no In.", "r²SCAN": 1.0}, {"member": "cell 6, site 170", "note": "Its form leaves a lasting rearrangement of the film. Its form is of a sort that in HSE06 is almost never as stable as charge +1, except in Ga-rich films with no In.", "r²SCAN": 0.0}, {"member": "cell 6, site 173", "note": "Its form is shallow in r²SCAN, and may ionise in a larger cell. Its form is of a sort that in HSE06 is almost never as stable as charge +1, except in Ga-rich films with no In.", "r²SCAN": 0.0}, {"member": "cell 6, site 86", "note": "Its form is shallow in r²SCAN, and may ionise in a larger cell. Its form leaves a lasting rearrangement of the film. Its form is of a sort that in HSE06 is almost never as stable as charge +1, except in Ga-rich films with no In.", "r²SCAN": 0.0}, {"member": "cell 7, site 106", "note": "Its form leaves a lasting rearrangement of the film. Its form is of a sort that in HSE06 is almost never as stable as charge +1, except in Ga-rich films with no In.", "r²SCAN": 0.0}, {"member": "cell 7, site 130", "note": "Its form is shallow in r²SCAN, and may ionise in a larger cell. Its form lies over another that a wider search found at its site. Its form is of a sort that in HSE06 is almost never as stable as charge +1, except in Ga-rich films with no In. Its form relaxes to another structure in HSE06.", "r²SCAN": -1.0}, {"member": "cell 7, site 164", "note": "Its form is shallow in r²SCAN, and may ionise in a larger cell. Its form is of a sort that in HSE06 is almost never as stable as charge +1, except in Ga-rich films with no In.", "r²SCAN": 0.0}, {"member": "cell 7, site 169", "note": "Its form leaves a lasting rearrangement of the film. Its form is of a sort that in HSE06 is almost never as stable as charge +1, except in Ga-rich films with no In.", "r²SCAN": -1.0}]}, {"quantity": "the change from the perfect film in the mean initial-state shift of the O other than a hydroxyl's within 4 Å of the defect at charge +1, in eV", "methods_and_checks": ["Plane-wave PAW DFT in VASP 6.6.1, with the potentials In_d, Ga_d_GW, Zn, O and H, at 450 eV, in a periodic amorphous cell of about 72 metal atoms, made self-consistent at the one k-point (¼, ¼, ¼). Each run begins with a rough one in PBEsol, which in a charged cell gives a BRMIX warning, as it starts from neutral atoms. Every run is a single point at a structure that r²SCAN relaxed in our DFT code, in a cell that a learned potential had quenched. A defect's structure is a minimum from a search about one site. It needn't be the lowest there, nor its charge the stable one. The cell has one defect for about 100 O, and a uniform background cancels any charge. Its O are matched to the perfect film's by the least movement, which also names any vacant site, and a distance from the defect is from the nearest of that site and its H. r²SCAN and LAK are meta-GGAs, and HSE06 is a screened hybrid. A shift is a core electron's binding energy, as XPS sees it, less its element's mean in the perfect cell. An initial-state shift has no hole, and is that of the depth of r²SCAN's 1s level, for the metals too. A shift with the hole comes from the cost in total energy of taking an electron from one atom's O 1s, In 3d, Ga 2p or Zn 2p shell and out of the cell, while the valence electrons relax, without spin, and the atoms and the other core electrons are held. That cost less the 1s level's depth is set against its mean over eight O, or two atoms of that metal, drawn at random from the perfect cell, and the difference is added to the initial-state shift. A defect's cell is aligned with the perfect one on the levels of the half of the atoms that lie furthest from the defect. The atoms described are any hydroxyl's O, the nearest metal to any H on metal and, where electrons are trapped, the nearby metal or pair of metals whose spheres gain most s electrons in r²SCAN. Beside an H, those must also match the metals that hold the electrons in our DFT code. If that leaves no O or no metal, the most changed one is added, which is that within 4 Å whose 1s level the defect moves most, up or down. In, Ga and Zn count as bonded to O within 2.65, 2.35 and 2.5 Å, and to H within 2.45, 2.2 and 2.25, and H to O within 1.3. An initial-state shift can have the wrong sign beside a defect: in our first 450 or so defects, r²SCAN's hole added 0.4 to 1.0 eV at a hydroxyl, and took 0.3 to 1.0 eV from a metal with trapped electrons, 0.2 ± 0.1 from a hydride's metal and 0.1 ± 0.2 from an O beside a vacancy. Beside a charged defect that was alone, with no free carriers, the shifts would be roughly 0.2 eV higher for each positive charge and lower for each negative one, which can be 100% of them, and that isn't added. The few drawn atoms leave the zero of the shifts with a hole unsure by about 0.04 eV, or 8% of a shift of 0.5 eV. In five defects' cells, a cutoff of 600 eV or four k-points moved r²SCAN's shifts by at most 0.01 eV, or 2% of their mean size. Between gases, such shifts were within about 5% of those of PySCF with all electrons, though each metal had only two or three gases. No larger cell was tried, and no second code has repeated a film. Against hydroxyls' measured O 1s shifts in eight crystalline hydroxides and oxyhydroxides, r²SCAN's were 14% (0.16 eV) off on average, mostly too small, which passes our bar of 25%. LAK's and HSE06's were 12% off. In amorphous InGaZnO₄, ZnGa₂O₄ and ZnAl₂O₄, seven separations of O 1s from a metal's line, less the same in that metal's own oxide, were 92% (0.23 eV) off in r²SCAN, which misses that bar, though the sources themselves scatter by 0.1 to 0.3 eV. The shifts of metal–metal bonds in GaSe and InSe had the right sign and were 33% too small, but are too few for a test. No shift at a vacancy or a hydride was checked."], "members": [{"member": "cell 1, site 126", "r²SCAN": 0.12}, {"member": "cell 1, site 134", "note": "Its form leaves a lasting rearrangement of the film. Its form relaxes to another structure in HSE06.", "r²SCAN": -0.01}, {"member": "cell 1, site 140", "note": "Its form leaves a lasting rearrangement of the film.", "r²SCAN": -0.03}, {"member": "cell 1, site 98", "note": "Its form relaxes to another structure in HSE06.", "r²SCAN": 0.02}, {"member": "cell 2, site 130", "note": "Its form leaves a lasting rearrangement of the film. Its form lies over another that a wider search found at its site."}, {"member": "cell 2, site 136", "note": "Its form lies over another that a wider search found at its site.", "r²SCAN": 0.14}, {"member": "cell 2, site 167", "r²SCAN": 0.13}, {"member": "cell 2, site 171", "note": "Its form lies over another that a wider search found at its site.", "r²SCAN": 0.15}, {"member": "cell 3, site 163", "r²SCAN": 0.13}, {"member": "cell 3, site 165", "note": "Its form leaves a lasting rearrangement of the film.", "r²SCAN": 0.11}, {"member": "cell 3, site 166", "r²SCAN": 0.16}, {"member": "cell 3, site 84", "r²SCAN": -0.11}, {"member": "cell 4, site 133", "r²SCAN": 0.08}, {"member": "cell 4, site 160", "r²SCAN": 0.1}, {"member": "cell 4, site 168", "r²SCAN": 0.1}, {"member": "cell 4, site 98", "r²SCAN": 0.08}, {"member": "cell 5, site 103", "note": "Its form leaves a lasting rearrangement of the film. Its form lies over another that a wider search found at its site.", "r²SCAN": 0.13}, {"member": "cell 5, site 103, from a later search", "r²SCAN": 0.03}, {"member": "cell 5, site 151", "r²SCAN": 0.06}, {"member": "cell 5, site 157", "note": "Its form leaves a lasting rearrangement of the film.", "r²SCAN": -0.12}, {"member": "cell 5, site 165", "r²SCAN": 0.16}, {"member": "cell 6, site 143", "note": "Its form leaves a lasting rearrangement of the film. Its form relaxes to another structure in HSE06.", "r²SCAN": 0.21}, {"member": "cell 6, site 170", "r²SCAN": 0.1}, {"member": "cell 6, site 173", "note": "Its form lies over another that a wider search found at its site.", "r²SCAN": 0.1}, {"member": "cell 6, site 173, from a later search", "r²SCAN": 0.13}, {"member": "cell 6, site 86", "r²SCAN": 0.07}, {"member": "cell 7, site 106", "note": "Its form leaves a lasting rearrangement of the film.", "r²SCAN": 0.03}, {"member": "cell 7, site 130", "r²SCAN": 0.09}, {"member": "cell 7, site 164", "note": "Its form lies over another that a wider search found at its site.", "r²SCAN": 0.15}, {"member": "cell 7, site 169", "r²SCAN": 0.1}]}, {"quantity": "the change from the perfect film in the number of the cell's O other than a hydroxyl's with an initial-state shift of over +0.8 eV at charge +1", "methods_and_checks": ["Plane-wave PAW DFT in VASP 6.6.1, with the potentials In_d, Ga_d_GW, Zn, O and H, at 450 eV, in a periodic amorphous cell of about 72 metal atoms, made self-consistent at the one k-point (¼, ¼, ¼). Each run begins with a rough one in PBEsol, which in a charged cell gives a BRMIX warning, as it starts from neutral atoms. Every run is a single point at a structure that r²SCAN relaxed in our DFT code, in a cell that a learned potential had quenched. A defect's structure is a minimum from a search about one site. It needn't be the lowest there, nor its charge the stable one. The cell has one defect for about 100 O, and a uniform background cancels any charge. Its O are matched to the perfect film's by the least movement, which also names any vacant site, and a distance from the defect is from the nearest of that site and its H. r²SCAN and LAK are meta-GGAs, and HSE06 is a screened hybrid. A shift is a core electron's binding energy, as XPS sees it, less its element's mean in the perfect cell. An initial-state shift has no hole, and is that of the depth of r²SCAN's 1s level, for the metals too. A shift with the hole comes from the cost in total energy of taking an electron from one atom's O 1s, In 3d, Ga 2p or Zn 2p shell and out of the cell, while the valence electrons relax, without spin, and the atoms and the other core electrons are held. That cost less the 1s level's depth is set against its mean over eight O, or two atoms of that metal, drawn at random from the perfect cell, and the difference is added to the initial-state shift. A defect's cell is aligned with the perfect one on the levels of the half of the atoms that lie furthest from the defect. The atoms described are any hydroxyl's O, the nearest metal to any H on metal and, where electrons are trapped, the nearby metal or pair of metals whose spheres gain most s electrons in r²SCAN. Beside an H, those must also match the metals that hold the electrons in our DFT code. If that leaves no O or no metal, the most changed one is added, which is that within 4 Å whose 1s level the defect moves most, up or down. In, Ga and Zn count as bonded to O within 2.65, 2.35 and 2.5 Å, and to H within 2.45, 2.2 and 2.25, and H to O within 1.3. An initial-state shift can have the wrong sign beside a defect: in our first 450 or so defects, r²SCAN's hole added 0.4 to 1.0 eV at a hydroxyl, and took 0.3 to 1.0 eV from a metal with trapped electrons, 0.2 ± 0.1 from a hydride's metal and 0.1 ± 0.2 from an O beside a vacancy. Beside a charged defect that was alone, with no free carriers, the shifts would be roughly 0.2 eV higher for each positive charge and lower for each negative one, which can be 100% of them, and that isn't added. The few drawn atoms leave the zero of the shifts with a hole unsure by about 0.04 eV, or 8% of a shift of 0.5 eV. In five defects' cells, a cutoff of 600 eV or four k-points moved r²SCAN's shifts by at most 0.01 eV, or 2% of their mean size. Between gases, such shifts were within about 5% of those of PySCF with all electrons, though each metal had only two or three gases. No larger cell was tried, and no second code has repeated a film. Against hydroxyls' measured O 1s shifts in eight crystalline hydroxides and oxyhydroxides, r²SCAN's were 14% (0.16 eV) off on average, mostly too small, which passes our bar of 25%. LAK's and HSE06's were 12% off. In amorphous InGaZnO₄, ZnGa₂O₄ and ZnAl₂O₄, seven separations of O 1s from a metal's line, less the same in that metal's own oxide, were 92% (0.23 eV) off in r²SCAN, which misses that bar, though the sources themselves scatter by 0.1 to 0.3 eV. The shifts of metal–metal bonds in GaSe and InSe had the right sign and were 33% too small, but are too few for a test. No shift at a vacancy or a hydride was checked."], "members": [{"member": "cell 1, site 126", "r²SCAN": 0.0}, {"member": "cell 1, site 134", "note": "Its form leaves a lasting rearrangement of the film. Its form relaxes to another structure in HSE06.", "r²SCAN": 0.0}, {"member": "cell 1, site 140", "note": "Its form leaves a lasting rearrangement of the film.", "r²SCAN": 0.0}, {"member": "cell 1, site 98", "note": "Its form relaxes to another structure in HSE06.", "r²SCAN": 0.0}, {"member": "cell 2, site 130", "note": "Its form leaves a lasting rearrangement of the film. Its form lies over another that a wider search found at its site.", "r²SCAN": 1.0}, {"member": "cell 2, site 136", "note": "Its form lies over another that a wider search found at its site.", "r²SCAN": 0.0}, {"member": "cell 2, site 167", "r²SCAN": 0.0}, {"member": "cell 2, site 171", "note": "Its form lies over another that a wider search found at its site.", "r²SCAN": 0.0}, {"member": "cell 3, site 163", "r²SCAN": 0.0}, {"member": "cell 3, site 165", "note": "Its form leaves a lasting rearrangement of the film.", "r²SCAN": 1.0}, {"member": "cell 3, site 166", "r²SCAN": 1.0}, {"member": "cell 3, site 84", "r²SCAN": 0.0}, {"member": "cell 4, site 133", "r²SCAN": 0.0}, {"member": "cell 4, site 160", "r²SCAN": 0.0}, {"member": "cell 4, site 168", "r²SCAN": 1.0}, {"member": "cell 4, site 98", "r²SCAN": 0.0}, {"member": "cell 5, site 103", "note": "Its form leaves a lasting rearrangement of the film. Its form lies over another that a wider search found at its site.", "r²SCAN": 0.0}, {"member": "cell 5, site 103, from a later search", "r²SCAN": 0.0}, {"member": "cell 5, site 151", "r²SCAN": 0.0}, {"member": "cell 5, site 157", "note": "Its form leaves a lasting rearrangement of the film.", "r²SCAN": 0.0}, {"member": "cell 5, site 165", "r²SCAN": 0.0}, {"member": "cell 6, site 143", "note": "Its form leaves a lasting rearrangement of the film. Its form relaxes to another structure in HSE06.", "r²SCAN": 0.0}, {"member": "cell 6, site 170", "r²SCAN": 0.0}, {"member": "cell 6, site 173", "note": "Its form lies over another that a wider search found at its site.", "r²SCAN": 0.0}, {"member": "cell 6, site 173, from a later search", "r²SCAN": 0.0}, {"member": "cell 6, site 86", "r²SCAN": 0.0}, {"member": "cell 7, site 106", "note": "Its form leaves a lasting rearrangement of the film.", "r²SCAN": 0.0}, {"member": "cell 7, site 130", "r²SCAN": 2.0}, {"member": "cell 7, site 164", "note": "Its form lies over another that a wider search found at its site.", "r²SCAN": 2.0}, {"member": "cell 7, site 169", "r²SCAN": 2.0}]}, {"quantity": "the In 3d shift of the most changed metal within 4 Å at charge +1, with the hole, in eV", "methods_and_checks": ["Plane-wave PAW DFT in VASP 6.6.1, with the potentials In_d, Ga_d_GW, Zn, O and H, at 450 eV, in a periodic amorphous cell of about 72 metal atoms, made self-consistent at the one k-point (¼, ¼, ¼). Each run begins with a rough one in PBEsol, which in a charged cell gives a BRMIX warning, as it starts from neutral atoms. Every run is a single point at a structure that r²SCAN relaxed in our DFT code, in a cell that a learned potential had quenched. A defect's structure is a minimum from a search about one site. It needn't be the lowest there, nor its charge the stable one. The cell has one defect for about 100 O, and a uniform background cancels any charge. Its O are matched to the perfect film's by the least movement, which also names any vacant site, and a distance from the defect is from the nearest of that site and its H. r²SCAN and LAK are meta-GGAs, and HSE06 is a screened hybrid. A shift is a core electron's binding energy, as XPS sees it, less its element's mean in the perfect cell. An initial-state shift has no hole, and is that of the depth of r²SCAN's 1s level, for the metals too. A shift with the hole comes from the cost in total energy of taking an electron from one atom's O 1s, In 3d, Ga 2p or Zn 2p shell and out of the cell, while the valence electrons relax, without spin, and the atoms and the other core electrons are held. That cost less the 1s level's depth is set against its mean over eight O, or two atoms of that metal, drawn at random from the perfect cell, and the difference is added to the initial-state shift. A defect's cell is aligned with the perfect one on the levels of the half of the atoms that lie furthest from the defect. The atoms described are any hydroxyl's O, the nearest metal to any H on metal and, where electrons are trapped, the nearby metal or pair of metals whose spheres gain most s electrons in r²SCAN. Beside an H, those must also match the metals that hold the electrons in our DFT code. If that leaves no O or no metal, the most changed one is added, which is that within 4 Å whose 1s level the defect moves most, up or down. In, Ga and Zn count as bonded to O within 2.65, 2.35 and 2.5 Å, and to H within 2.45, 2.2 and 2.25, and H to O within 1.3. An initial-state shift can have the wrong sign beside a defect: in our first 450 or so defects, r²SCAN's hole added 0.4 to 1.0 eV at a hydroxyl, and took 0.3 to 1.0 eV from a metal with trapped electrons, 0.2 ± 0.1 from a hydride's metal and 0.1 ± 0.2 from an O beside a vacancy. Beside a charged defect that was alone, with no free carriers, the shifts would be roughly 0.2 eV higher for each positive charge and lower for each negative one, which can be 100% of them, and that isn't added. The few drawn atoms leave the zero of the shifts with a hole unsure by about 0.04 eV, or 8% of a shift of 0.5 eV. In five defects' cells, a cutoff of 600 eV or four k-points moved r²SCAN's shifts by at most 0.01 eV, or 2% of their mean size. Between gases, such shifts were within about 5% of those of PySCF with all electrons, though each metal had only two or three gases. No larger cell was tried, and no second code has repeated a film. Against hydroxyls' measured O 1s shifts in eight crystalline hydroxides and oxyhydroxides, r²SCAN's were 14% (0.16 eV) off on average, mostly too small, which passes our bar of 25%. LAK's and HSE06's were 12% off. In amorphous InGaZnO₄, ZnGa₂O₄ and ZnAl₂O₄, seven separations of O 1s from a metal's line, less the same in that metal's own oxide, were 92% (0.23 eV) off in r²SCAN, which misses that bar, though the sources themselves scatter by 0.1 to 0.3 eV. The shifts of metal–metal bonds in GaSe and InSe had the right sign and were 33% too small, but are too few for a test. No shift at a vacancy or a hydride was checked."], "members": [{"member": "cell 1, site 126, In 21 (6 O)", "r²SCAN": -0.21, "LAK": -0.2, "HSE06": -0.23}, {"member": "cell 1, site 134, In 20 (5 O)", "note": "Its form leaves a lasting rearrangement of the film. Its form relaxes to another structure in HSE06.", "r²SCAN": 0.3, "LAK": 0.32}, {"member": "cell 1, site 140, In 21 (5 O)", "note": "Its form leaves a lasting rearrangement of the film.", "r²SCAN": -0.39, "LAK": -0.39, "HSE06": -0.4}, {"member": "cell 1, site 98, In 23 (5 O)", "note": "Its form relaxes to another structure in HSE06.", "r²SCAN": 0.1, "LAK": 0.12, "HSE06": 0.1}, {"member": "cell 2, site 136, In 2 (5 O)", "note": "Its form lies over another that a wider search found at its site.", "LAK": 0.29, "HSE06": 0.35}, {"member": "cell 2, site 171, In 19 (6 O)", "note": "Its form lies over another that a wider search found at its site.", "LAK": 0.34, "HSE06": 0.32}, {"member": "cell 3, site 163, In 28 (6 O)", "r²SCAN": 0.13, "LAK": 0.14, "HSE06": 0.15}, {"note": "Its form leaves a lasting rearrangement of the film.", "r²SCAN": 0.14, "LAK": 0.18, "HSE06": 0.16}, {"member": "cell 3, site 166, In 43 (5 O)", "LAK": 0.51, "HSE06": 0.53}, {"member": "cell 4, site 133, In 7 (5 O)", "r²SCAN": 0.0, "LAK": 0.01, "HSE06": -0.02}, {"member": "cell 4, site 160, In 20 (6 O)", "r²SCAN": -0.14, "LAK": -0.13, "HSE06": -0.17}, {"member": "cell 4, site 168, In 46 (6 O)", "r²SCAN": 0.21, "LAK": 0.22, "HSE06": 0.21}, {"member": "cell 4, site 98, In 37 (6 O)", "r²SCAN": 0.53, "LAK": 0.58, "HSE06": 0.54}, {"member": "cell 5, site 103, In 0 (5 O)", "note": "Its form leaves a lasting rearrangement of the film. Its form lies over another that a wider search found at its site.", "r²SCAN": 0.61, "LAK": 0.63, "HSE06": 0.67}, {"member": "cell 5, site 151, In 42 (6 O)", "r²SCAN": 0.5, "LAK": 0.55, "HSE06": 0.52}, {"member": "cell 5, site 157, In 29 (6 O)", "note": "Its form leaves a lasting rearrangement of the film.", "r²SCAN": 0.1, "LAK": 0.14, "HSE06": 0.1}, {"r²SCAN": 0.35, "LAK": 0.36, "HSE06": 0.37}, {"member": "cell 6, site 170, In 28 (5 O)", "HSE06": 0.32}, {"member": "cell 6, site 86, In 25 (6 O)", "LAK": 0.3}, {"member": "cell 7, site 106, In 6 (6 O)", "note": "Its form leaves a lasting rearrangement of the film.", "r²SCAN": 0.23, "LAK": 0.22, "HSE06": 0.24}, {"member": "cell 7, site 164, In 27 (6 O)", "note": "Its form lies over another that a wider search found at its site.", "r²SCAN": -0.03, "LAK": -0.05, "HSE06": -0.02}, {"member": "cell 7, site 169, In 33 (5 O)", "r²SCAN": 0.74, "LAK": 0.74, "HSE06": 0.79}]}, {"quantity": "the In 3d shift of a metal with a share of the trapped electrons at charge −1 (with two electrons trapped on metals), with the hole, in eV", "methods_and_checks": ["Plane-wave PAW DFT in VASP 6.6.1, with the potentials In_d, Ga_d_GW, Zn, O and H, at 450 eV, in a periodic amorphous cell of about 72 metal atoms, made self-consistent at the one k-point (¼, ¼, ¼). Each run begins with a rough one in PBEsol, which in a charged cell gives a BRMIX warning, as it starts from neutral atoms. Every run is a single point at a structure that r²SCAN relaxed in our DFT code, in a cell that a learned potential had quenched. A defect's structure is a minimum from a search about one site. It needn't be the lowest there, nor its charge the stable one. The cell has one defect for about 100 O, and a uniform background cancels any charge. Its O are matched to the perfect film's by the least movement, which also names any vacant site, and a distance from the defect is from the nearest of that site and its H. r²SCAN and LAK are meta-GGAs, and HSE06 is a screened hybrid. A shift is a core electron's binding energy, as XPS sees it, less its element's mean in the perfect cell. An initial-state shift has no hole, and is that of the depth of r²SCAN's 1s level, for the metals too. A shift with the hole comes from the cost in total energy of taking an electron from one atom's O 1s, In 3d, Ga 2p or Zn 2p shell and out of the cell, while the valence electrons relax, without spin, and the atoms and the other core electrons are held. That cost less the 1s level's depth is set against its mean over eight O, or two atoms of that metal, drawn at random from the perfect cell, and the difference is added to the initial-state shift. A defect's cell is aligned with the perfect one on the levels of the half of the atoms that lie furthest from the defect. The atoms described are any hydroxyl's O, the nearest metal to any H on metal and, where electrons are trapped, the nearby metal or pair of metals whose spheres gain most s electrons in r²SCAN. Beside an H, those must also match the metals that hold the electrons in our DFT code. If that leaves no O or no metal, the most changed one is added, which is that within 4 Å whose 1s level the defect moves most, up or down. In, Ga and Zn count as bonded to O within 2.65, 2.35 and 2.5 Å, and to H within 2.45, 2.2 and 2.25, and H to O within 1.3. An initial-state shift can have the wrong sign beside a defect: in our first 450 or so defects, r²SCAN's hole added 0.4 to 1.0 eV at a hydroxyl, and took 0.3 to 1.0 eV from a metal with trapped electrons, 0.2 ± 0.1 from a hydride's metal and 0.1 ± 0.2 from an O beside a vacancy. Beside a charged defect that was alone, with no free carriers, the shifts would be roughly 0.2 eV higher for each positive charge and lower for each negative one, which can be 100% of them, and that isn't added. The few drawn atoms leave the zero of the shifts with a hole unsure by about 0.04 eV, or 8% of a shift of 0.5 eV. In five defects' cells, a cutoff of 600 eV or four k-points moved r²SCAN's shifts by at most 0.01 eV, or 2% of their mean size. Between gases, such shifts were within about 5% of those of PySCF with all electrons, though each metal had only two or three gases. No larger cell was tried, and no second code has repeated a film. Against hydroxyls' measured O 1s shifts in eight crystalline hydroxides and oxyhydroxides, r²SCAN's were 14% (0.16 eV) off on average, mostly too small, which passes our bar of 25%. LAK's and HSE06's were 12% off. In amorphous InGaZnO₄, ZnGa₂O₄ and ZnAl₂O₄, seven separations of O 1s from a metal's line, less the same in that metal's own oxide, were 92% (0.23 eV) off in r²SCAN, which misses that bar, though the sources themselves scatter by 0.1 to 0.3 eV. The shifts of metal–metal bonds in GaSe and InSe had the right sign and were 33% too small, but are too few for a test. No shift at a vacancy or a hydride was checked."], "members": [{"member": "cell 1, site 126, In 36 (4 O)", "note": "Its form is shallow in r²SCAN, and may ionise in a larger cell. Its form is of a sort that in HSE06 is almost never as stable as charge +1, except in Ga-rich films with no In.", "r²SCAN": -0.37, "LAK": -0.34, "HSE06": -0.44}, {"member": "cell 1, site 134, In 0 (4 O)", "note": "Its form is shallow in r²SCAN, and may ionise in a larger cell. Its form leaves a lasting rearrangement of the film. Its form is of a sort that in HSE06 is almost never as stable as charge +1, except in Ga-rich films with no In.", "r²SCAN": -0.24}, {"member": "cell 1, site 134, In 19 (4 O)", "note": "Its form is shallow in r²SCAN, and may ionise in a larger cell. Its form leaves a lasting rearrangement of the film. Its form is of a sort that in HSE06 is almost never as stable as charge +1, except in Ga-rich films with no In.", "r²SCAN": -0.39, "HSE06": -0.46}, {"member": "cell 1, site 140, In 17 (5 O)", "note": "Its form is shallow in r²SCAN, and may ionise in a larger cell. Its form is of a sort that in HSE06 is almost never as stable as charge +1, except in Ga-rich films with no In.", "r²SCAN": -0.47, "LAK": -0.45, "HSE06": -0.58}, {"member": "cell 1, site 98, In 39 (3 O)", "note": "Its form leaves a lasting rearrangement of the film. Its form is of a sort that in HSE06 is almost never as stable as charge +1, except in Ga-rich films with no In.", "r²SCAN": -0.05, "LAK": -0.08, "HSE06": -0.06}, {"member": "cell 1, site 98, In 7 (4 O)", "note": "Its form leaves a lasting rearrangement of the film. Its form is of a sort that in HSE06 is almost never as stable as charge +1, except in Ga-rich films with no In.", "r²SCAN": 0.17, "LAK": 0.18, "HSE06": 0.16}, {"member": "cell 2, site 130, In 23 (4 O)", "note": "Its form is shallow in r²SCAN, and may ionise in a larger cell. Its form is of a sort that in HSE06 is almost never as stable as charge +1, except in Ga-rich films with no In.", "r²SCAN": -0.73, "LAK": -0.73, "HSE06": -0.84}, {"member": "cell 2, site 136, In 30 (3 O)", "note": "Its form is of a sort that in HSE06 is almost never as stable as charge +1, except in Ga-rich films with no In.", "r²SCAN": -0.34, "LAK": -0.37, "HSE06": -0.37}, {"member": "cell 2, site 167, In 28 (4 O)", "note": "Its form leaves a lasting rearrangement of the film. Its form lies over another that a wider search found at its site. Its form is of a sort that in HSE06 is almost never as stable as charge +1, except in Ga-rich films with no In.", "r²SCAN": -0.22, "LAK": -0.22, "HSE06": -0.26}, {"member": "cell 2, site 167, In 9 (4 O)", "note": "Its form leaves a lasting rearrangement of the film. Its form lies over another that a wider search found at its site. Its form is of a sort that in HSE06 is almost never as stable as charge +1, except in Ga-rich films with no In.", "r²SCAN": -0.45, "LAK": -0.51, "HSE06": -0.49}, {"member": "cell 2, site 167, from a search of the whole cell, In 20 (4 O)", "note": "Its form leaves a lasting rearrangement of the film. Its form is of a sort that in HSE06 is almost never as stable as charge +1, except in Ga-rich films with no In.", "r²SCAN": -0.51, "LAK": -0.55, "HSE06": -0.55}, {"member": "cell 2, site 167, from a search of the whole cell, In 38 (5 O)", "note": "Its form leaves a lasting rearrangement of the film. Its form is of a sort that in HSE06 is almost never as stable as charge +1, except in Ga-rich films with no In.", "LAK": -0.36, "HSE06": -0.36}, {"member": "cell 2, site 171, In 28 (4 O)", "note": "Its form leaves a lasting rearrangement of the film. Its form is of a sort that in HSE06 is almost never as stable as charge +1, except in Ga-rich films with no In."}, {"member": "cell 2, site 171, In 9 (4 O)", "note": "Its form leaves a lasting rearrangement of the film. Its form is of a sort that in HSE06 is almost never as stable as charge +1, except in Ga-rich films with no In.", "r²SCAN": -0.38, "LAK": -0.44}, {"member": "cell 3, site 163, In 28 (5 O)", "note": "Its form leaves a lasting rearrangement of the film. Its form lies over another that a wider search found at its site. Its form is of a sort that in HSE06 is almost never as stable as charge +1, except in Ga-rich films with no In. Its form relaxes to another structure in HSE06.", "r²SCAN": -0.35, "LAK": -0.41, "HSE06": -0.38}, {"member": "cell 3, site 163, In 40 (3 O)", "note": "Its form leaves a lasting rearrangement of the film. Its form lies over another that a wider search found at its site. Its form is of a sort that in HSE06 is almost never as stable as charge +1, except in Ga-rich films with no In. Its form relaxes to another structure in HSE06.", "r²SCAN": -0.19, "LAK": -0.18, "HSE06": -0.2}, {"member": "cell 3, site 163, from a search of the whole cell, In 19 (3 O)", "note": "Its form is shallow in r²SCAN, and may ionise in a larger cell. Its form is of a sort that in HSE06 is almost never as stable as charge +1, except in Ga-rich films with no In.", "r²SCAN": -0.68, "LAK": -0.73, "HSE06": -0.71}, {"member": "cell 3, site 163, from a search of the whole cell, In 22 (5 O)", "note": "Its form is shallow in r²SCAN, and may ionise in a larger cell. Its form is of a sort that in HSE06 is almost never as stable as charge +1, except in Ga-rich films with no In.", "r²SCAN": -0.4, "HSE06": -0.45}, {"note": "Its form is of a sort that in HSE06 is almost never as stable as charge +1, except in Ga-rich films with no In."}, {"note": "Its form is of a sort that in HSE06 is almost never as stable as charge +1, except in Ga-rich films with no In."}, {"member": "cell 3, site 166, In 27 (4 O)", "note": "Its form leaves a lasting rearrangement of the film. Its form is of a sort that in HSE06 is almost never as stable as charge +1, except in Ga-rich films with no In.", "r²SCAN": -0.32, "LAK": -0.36, "HSE06": -0.35}, {"member": "cell 3, site 166, In 6 (3 O)", "note": "Its form leaves a lasting rearrangement of the film. Its form is of a sort that in HSE06 is almost never as stable as charge +1, except in Ga-rich films with no In.", "r²SCAN": -0.08, "LAK": -0.08, "HSE06": -0.09}, {"member": "cell 3, site 84, In 29 (4 O)", "note": "Its form leaves a lasting rearrangement of the film. Its form is of a sort that in HSE06 is almost never as stable as charge +1, except in Ga-rich films with no In.", "r²SCAN": -0.35, "LAK": -0.37, "HSE06": -0.37}, {"member": "cell 3, site 84, In 47 (5 O)", "note": "Its form leaves a lasting rearrangement of the film. Its form is of a sort that in HSE06 is almost never as stable as charge +1, except in Ga-rich films with no In.", "r²SCAN": -0.23, "LAK": -0.23, "HSE06": -0.26}, {"member": "cell 4, site 133, In 24 (4 O)", "note": "Its form is shallow in r²SCAN, and may ionise in a larger cell. Its form is of a sort that in HSE06 is almost never as stable as charge +1, except in Ga-rich films with no In.", "r²SCAN": -0.54, "LAK": -0.58, "HSE06": -0.69}, {"member": "cell 4, site 168, In 24 (4 O)", "note": "Its form is shallow in r²SCAN, and may ionise in a larger cell. Its form leaves a lasting rearrangement of the film. Its form is of a sort that in HSE06 is almost never as stable as charge +1, except in Ga-rich films with no In.", "r²SCAN": -0.7, "LAK": -0.77, "HSE06": -0.86}, {"member": "cell 4, site 98, In 27 (4 O)", "note": "Its form is shallow in r²SCAN, and may ionise in a larger cell. Its form is of a sort that in HSE06 is almost never as stable as charge +1, except in Ga-rich films with no In.", "r²SCAN": -0.64, "LAK": -0.67, "HSE06": -0.8}, {"member": "cell 5, site 103, In 0 (4 O)", "note": "Its form is shallow in r²SCAN, and may ionise in a larger cell. Its form lies over another that a wider search found at its site. Its form is of a sort that in HSE06 is almost never as stable as charge +1, except in Ga-rich films with no In.", "r²SCAN": -0.92, "LAK": -0.92, "HSE06": -1.06}, {"member": "cell 5, site 151, In 13 (5 O)", "note": "Its form is shallow in r²SCAN, and may ionise in a larger cell. Its form leaves a lasting rearrangement of the film. Its form is of a sort that in HSE06 is almost never as stable as charge +1, except in Ga-rich films with no In.", "r²SCAN": -0.6, "LAK": -0.65, "HSE06": -0.71}, {"member": "cell 5, site 151, In 45 (4 O)", "note": "Its form is shallow in r²SCAN, and may ionise in a larger cell. Its form leaves a lasting rearrangement of the film. Its form is of a sort that in HSE06 is almost never as stable as charge +1, except in Ga-rich films with no In.", "r²SCAN": -0.72, "LAK": -0.76, "HSE06": -0.85}, {"member": "cell 5, site 157, In 19 (3 O)", "note": "Its form is of a sort that in HSE06 is almost never as stable as charge +1, except in Ga-rich films with no In. Its form relaxes to another structure in HSE06.", "r²SCAN": 0.14, "LAK": 0.16, "HSE06": 0.15}, {"member": "cell 5, site 157, In 5 (4 O)", "note": "Its form is of a sort that in HSE06 is almost never as stable as charge +1, except in Ga-rich films with no In. Its form relaxes to another structure in HSE06.", "r²SCAN": -0.24, "LAK": -0.29}, {"note": "Its form leaves a lasting rearrangement of the film. Its form is of a sort that in HSE06 is almost never as stable as charge +1, except in Ga-rich films with no In.", "r²SCAN": -0.35, "LAK": -0.37, "HSE06": -0.38}, {"member": "cell 6, site 143, In 27 (3 O)", "note": "Its form leaves a lasting rearrangement of the film. Its form is of a sort that in HSE06 is almost never as stable as charge +1, except in Ga-rich films with no In.", "r²SCAN": -0.02, "LAK": -0.07, "HSE06": -0.03}, {"member": "cell 6, site 143, In 4 (3 O)", "note": "Its form leaves a lasting rearrangement of the film. Its form is of a sort that in HSE06 is almost never as stable as charge +1, except in Ga-rich films with no In.", "r²SCAN": -0.02, "LAK": -0.06, "HSE06": -0.03}, {"member": "cell 6, site 170, In 25 (4 O)", "note": "Its form leaves a lasting rearrangement of the film. Its form is of a sort that in HSE06 is almost never as stable as charge +1, except in Ga-rich films with no In.", "r²SCAN": -0.04, "LAK": -0.07, "HSE06": -0.08}, {"member": "cell 6, site 170, In 40 (6 O)", "note": "Its form leaves a lasting rearrangement of the film. Its form is of a sort that in HSE06 is almost never as stable as charge +1, except in Ga-rich films with no In.", "r²SCAN": 0.09, "LAK": 0.12, "HSE06": 0.03}, {"member": "cell 6, site 173, In 14 (5 O)", "note": "Its form is shallow in r²SCAN, and may ionise in a larger cell. Its form is of a sort that in HSE06 is almost never as stable as charge +1, except in Ga-rich films with no In.", "r²SCAN": -0.13, "LAK": -0.15, "HSE06": -0.2}, {"member": "cell 6, site 173, In 31 (4 O)", "note": "Its form is shallow in r²SCAN, and may ionise in a larger cell. Its form is of a sort that in HSE06 is almost never as stable as charge +1, except in Ga-rich films with no In.", "r²SCAN": -0.68, "LAK": -0.72, "HSE06": -0.77}, {"member": "cell 7, site 106, In 19 (4 O)", "note": "Its form leaves a lasting rearrangement of the film. Its form is of a sort that in HSE06 is almost never as stable as charge +1, except in Ga-rich films with no In.", "LAK": 0.41}, {"member": "cell 7, site 106, In 4 (3 O)", "note": "Its form leaves a lasting rearrangement of the film. Its form is of a sort that in HSE06 is almost never as stable as charge +1, except in Ga-rich films with no In.", "r²SCAN": 0.06, "LAK": 0.0, "HSE06": 0.06}, {"member": "cell 7, site 130, In 26 (5 O)", "note": "Its form is shallow in r²SCAN, and may ionise in a larger cell. Its form lies over another that a wider search found at its site. Its form is of a sort that in HSE06 is almost never as stable as charge +1, except in Ga-rich films with no In. Its form relaxes to another structure in HSE06.", "r²SCAN": -0.14, "LAK": -0.2, "HSE06": -0.19}, {"member": "cell 7, site 130, In 39 (3 O)", "note": "Its form is shallow in r²SCAN, and may ionise in a larger cell. Its form lies over another that a wider search found at its site. Its form is of a sort that in HSE06 is almost never as stable as charge +1, except in Ga-rich films with no In. Its form relaxes to another structure in HSE06.", "r²SCAN": -0.01, "LAK": -0.03, "HSE06": -0.02}, {"member": "cell 7, site 164, In 2 (3 O)", "note": "Its form is shallow in r²SCAN, and may ionise in a larger cell. Its form is of a sort that in HSE06 is almost never as stable as charge +1, except in Ga-rich films with no In.", "r²SCAN": -0.62, "LAK": -0.69, "HSE06": -0.69}, {"member": "cell 7, site 169, In 29 (3 O)", "note": "Its form leaves a lasting rearrangement of the film. Its form is of a sort that in HSE06 is almost never as stable as charge +1, except in Ga-rich films with no In.", "r²SCAN": 0.5, "LAK": 0.44, "HSE06": 0.53}, {"member": "cell 7, site 169, In 45 (3 O)", "note": "Its form leaves a lasting rearrangement of the film. Its form is of a sort that in HSE06 is almost never as stable as charge +1, except in Ga-rich films with no In.", "r²SCAN": 0.61, "LAK": 0.58, "HSE06": 0.64}]}, {"quantity": "the O 1s shift of a hydroxyl's O at charge +1, with the hole, in eV", "methods_and_checks": ["Plane-wave PAW DFT in VASP 6.6.1, with the potentials In_d, Ga_d_GW, Zn, O and H, at 450 eV, in a periodic amorphous cell of about 72 metal atoms, made self-consistent at the one k-point (¼, ¼, ¼). Each run begins with a rough one in PBEsol, which in a charged cell gives a BRMIX warning, as it starts from neutral atoms. Every run is a single point at a structure that r²SCAN relaxed in our DFT code, in a cell that a learned potential had quenched. A defect's structure is a minimum from a search about one site. It needn't be the lowest there, nor its charge the stable one. The cell has one defect for about 100 O, and a uniform background cancels any charge. Its O are matched to the perfect film's by the least movement, which also names any vacant site, and a distance from the defect is from the nearest of that site and its H. r²SCAN and LAK are meta-GGAs, and HSE06 is a screened hybrid. A shift is a core electron's binding energy, as XPS sees it, less its element's mean in the perfect cell. An initial-state shift has no hole, and is that of the depth of r²SCAN's 1s level, for the metals too. A shift with the hole comes from the cost in total energy of taking an electron from one atom's O 1s, In 3d, Ga 2p or Zn 2p shell and out of the cell, while the valence electrons relax, without spin, and the atoms and the other core electrons are held. That cost less the 1s level's depth is set against its mean over eight O, or two atoms of that metal, drawn at random from the perfect cell, and the difference is added to the initial-state shift. A defect's cell is aligned with the perfect one on the levels of the half of the atoms that lie furthest from the defect. The atoms described are any hydroxyl's O, the nearest metal to any H on metal and, where electrons are trapped, the nearby metal or pair of metals whose spheres gain most s electrons in r²SCAN. Beside an H, those must also match the metals that hold the electrons in our DFT code. If that leaves no O or no metal, the most changed one is added, which is that within 4 Å whose 1s level the defect moves most, up or down. In, Ga and Zn count as bonded to O within 2.65, 2.35 and 2.5 Å, and to H within 2.45, 2.2 and 2.25, and H to O within 1.3. An initial-state shift can have the wrong sign beside a defect: in our first 450 or so defects, r²SCAN's hole added 0.4 to 1.0 eV at a hydroxyl, and took 0.3 to 1.0 eV from a metal with trapped electrons, 0.2 ± 0.1 from a hydride's metal and 0.1 ± 0.2 from an O beside a vacancy. Beside a charged defect that was alone, with no free carriers, the shifts would be roughly 0.2 eV higher for each positive charge and lower for each negative one, which can be 100% of them, and that isn't added. The few drawn atoms leave the zero of the shifts with a hole unsure by about 0.04 eV, or 8% of a shift of 0.5 eV. In five defects' cells, a cutoff of 600 eV or four k-points moved r²SCAN's shifts by at most 0.01 eV, or 2% of their mean size. Between gases, such shifts were within about 5% of those of PySCF with all electrons, though each metal had only two or three gases. No larger cell was tried, and no second code has repeated a film. Against hydroxyls' measured O 1s shifts in eight crystalline hydroxides and oxyhydroxides, r²SCAN's were 14% (0.16 eV) off on average, mostly too small, which passes our bar of 25%. LAK's and HSE06's were 12% off. In amorphous InGaZnO₄, ZnGa₂O₄ and ZnAl₂O₄, seven separations of O 1s from a metal's line, less the same in that metal's own oxide, were 92% (0.23 eV) off in r²SCAN, which misses that bar, though the sources themselves scatter by 0.1 to 0.3 eV. The shifts of metal–metal bonds in GaSe and InSe had the right sign and were 33% too small, but are too few for a test. No shift at a vacancy or a hydride was checked."], "members": [{"member": "cell 1, site 126, O 101 (In3)", "r²SCAN": 1.63, "LAK": 1.77, "HSE06": 1.66}, {"member": "cell 1, site 134, O 120 (In3)", "note": "Its form leaves a lasting rearrangement of the film. Its form relaxes to another structure in HSE06.", "r²SCAN": 1.44, "LAK": 1.58, "HSE06": 1.46}, {"member": "cell 1, site 140, O 112 (In2)", "note": "Its form leaves a lasting rearrangement of the film.", "r²SCAN": 1.4, "LAK": 1.55, "HSE06": 1.42}, {"member": "cell 1, site 98, O 106 (In2)", "note": "Its form relaxes to another structure in HSE06.", "r²SCAN": 1.07, "LAK": 1.21, "HSE06": 1.09}, {"member": "cell 2, site 130, O 143 (InGaZn)", "note": "Its form leaves a lasting rearrangement of the film. Its form lies over another that a wider search found at its site.", "r²SCAN": 0.9, "LAK": 0.99, "HSE06": 0.9}, {"member": "cell 2, site 136, O 113 (In2Zn)", "note": "Its form lies over another that a wider search found at its site.", "r²SCAN": 1.73, "LAK": 1.84, "HSE06": 1.78}, {"member": "cell 2, site 167, O 127 (In2Ga)", "r²SCAN": 2.37, "LAK": 2.51, "HSE06": 2.39}, {"member": "cell 2, site 171, O 117 (In3)", "note": "Its form lies over another that a wider search found at its site.", "r²SCAN": 1.65, "LAK": 1.79, "HSE06": 1.67}, {"member": "cell 3, site 163, O 145 (In3)", "r²SCAN": 1.99, "LAK": 2.12, "HSE06": 2.01}, {"note": "Its form leaves a lasting rearrangement of the film.", "r²SCAN": 1.22, "LAK": 1.33, "HSE06": 1.21}, {"member": "cell 3, site 166, O 77 (In3)", "r²SCAN": 1.84, "LAK": 1.98, "HSE06": 1.87}, {"member": "cell 3, site 84, O 172 (In2Zn)", "r²SCAN": 1.48, "LAK": 1.6, "HSE06": 1.48}, {"member": "cell 4, site 133, O 153 (In2Zn)", "r²SCAN": 1.2, "LAK": 1.31, "HSE06": 1.21}, {"member": "cell 4, site 160, O 114 (In2)", "r²SCAN": 0.94, "LAK": 1.08, "HSE06": 0.95}, {"member": "cell 4, site 168, O 169 (In2Ga)", "r²SCAN": 1.4, "LAK": 1.55, "HSE06": 1.41}, {"member": "cell 4, site 98, O 73 (In2Zn)", "r²SCAN": 2.07, "LAK": 2.24, "HSE06": 2.11}, {"member": "cell 5, site 103, O 161 (In2Ga)", "note": "Its form leaves a lasting rearrangement of the film. Its form lies over another that a wider search found at its site.", "r²SCAN": 1.69, "LAK": 1.83, "HSE06": 1.7}, {"member": "cell 5, site 103, from a later search, O 107 (In2)", "r²SCAN": 0.81, "LAK": 0.95, "HSE06": 0.79}, {"member": "cell 5, site 151, O 132 (In3)", "r²SCAN": 1.55, "LAK": 1.68, "HSE06": 1.55}, {"member": "cell 5, site 157, O 74 (InGa)", "note": "Its form leaves a lasting rearrangement of the film.", "r²SCAN": 1.61, "LAK": 1.71, "HSE06": 1.63}, {"r²SCAN": 2.33, "LAK": 2.48, "HSE06": 2.34}, {"member": "cell 6, site 143, O 94 (In3)", "note": "Its form leaves a lasting rearrangement of the film. Its form relaxes to another structure in HSE06.", "r²SCAN": 1.31, "LAK": 1.47, "HSE06": 1.32}, {"member": "cell 6, site 170, O 127 (In3)", "r²SCAN": 1.67, "LAK": 1.81, "HSE06": 1.7}, {"member": "cell 6, site 173, O 104 (InZn2)", "note": "Its form lies over another that a wider search found at its site.", "r²SCAN": 1.98, "LAK": 2.12, "HSE06": 2.0}, {"member": "cell 6, site 173, from a later search, O 130 (In2Ga)", "r²SCAN": 1.09, "LAK": 1.22, "HSE06": 1.09}, {"member": "cell 6, site 86, O 147 (InGa)", "r²SCAN": 1.49, "LAK": 1.61, "HSE06": 1.49}, {"member": "cell 7, site 106, O 137 (In3)", "note": "Its form leaves a lasting rearrangement of the film.", "r²SCAN": 1.14, "LAK": 1.26, "HSE06": 1.15}, {"member": "cell 7, site 130, O 135 (InGaZn)", "r²SCAN": 2.18, "LAK": 2.29, "HSE06": 2.23}, {"member": "cell 7, site 164, O 119 (In3)", "note": "Its form lies over another that a wider search found at its site.", "r²SCAN": 1.62, "LAK": 1.81, "HSE06": 1.64}, {"member": "cell 7, site 169, O 151 (In2Zn)", "r²SCAN": 1.92, "LAK": 2.06, "HSE06": 1.95}], "agreement": {"margin": 0.05, "all methods": {"on_each_member's_sign": {"agree": 30, "disagree": 0}, "on_each_pair's_order": {"agree": 398, "disagree": 0, "too_close_to_tell": 37}}, "LAK against r²SCAN": {"on_each_member's_sign": {"agree": 30, "disagree": 0}, "on_each_pair's_order": {"agree": 400, "disagree": 0, "too_close_to_tell": 35}, "mean_difference": 0.134, "mean_absolute_difference_as_percent_of_the_mean_size": 8.6, "mean_absolute_difference_in_changes_between_members_as_percent_of_their_mean_size": 4.7}, "HSE06 against r²SCAN": {"on_each_member's_sign": {"agree": 30, "disagree": 0}, "on_each_pair's_order": {"agree": 409, "disagree": 0, "too_close_to_tell": 26}, "mean_difference": 0.016, "mean_absolute_difference_as_percent_of_the_mean_size": 1.2, "mean_absolute_difference_in_changes_between_members_as_percent_of_their_mean_size": 3.7}}}, {"quantity": "the O 1s shift of a hydroxyl's O at charge −1 (with two electrons trapped on metals), with the hole, in eV", "methods_and_checks": ["Plane-wave PAW DFT in VASP 6.6.1, with the potentials In_d, Ga_d_GW, Zn, O and H, at 450 eV, in a periodic amorphous cell of about 72 metal atoms, made self-consistent at the one k-point (¼, ¼, ¼). Each run begins with a rough one in PBEsol, which in a charged cell gives a BRMIX warning, as it starts from neutral atoms. Every run is a single point at a structure that r²SCAN relaxed in our DFT code, in a cell that a learned potential had quenched. A defect's structure is a minimum from a search about one site. It needn't be the lowest there, nor its charge the stable one. The cell has one defect for about 100 O, and a uniform background cancels any charge. Its O are matched to the perfect film's by the least movement, which also names any vacant site, and a distance from the defect is from the nearest of that site and its H. r²SCAN and LAK are meta-GGAs, and HSE06 is a screened hybrid. A shift is a core electron's binding energy, as XPS sees it, less its element's mean in the perfect cell. An initial-state shift has no hole, and is that of the depth of r²SCAN's 1s level, for the metals too. A shift with the hole comes from the cost in total energy of taking an electron from one atom's O 1s, In 3d, Ga 2p or Zn 2p shell and out of the cell, while the valence electrons relax, without spin, and the atoms and the other core electrons are held. That cost less the 1s level's depth is set against its mean over eight O, or two atoms of that metal, drawn at random from the perfect cell, and the difference is added to the initial-state shift. A defect's cell is aligned with the perfect one on the levels of the half of the atoms that lie furthest from the defect. The atoms described are any hydroxyl's O, the nearest metal to any H on metal and, where electrons are trapped, the nearby metal or pair of metals whose spheres gain most s electrons in r²SCAN. Beside an H, those must also match the metals that hold the electrons in our DFT code. If that leaves no O or no metal, the most changed one is added, which is that within 4 Å whose 1s level the defect moves most, up or down. In, Ga and Zn count as bonded to O within 2.65, 2.35 and 2.5 Å, and to H within 2.45, 2.2 and 2.25, and H to O within 1.3. An initial-state shift can have the wrong sign beside a defect: in our first 450 or so defects, r²SCAN's hole added 0.4 to 1.0 eV at a hydroxyl, and took 0.3 to 1.0 eV from a metal with trapped electrons, 0.2 ± 0.1 from a hydride's metal and 0.1 ± 0.2 from an O beside a vacancy. Beside a charged defect that was alone, with no free carriers, the shifts would be roughly 0.2 eV higher for each positive charge and lower for each negative one, which can be 100% of them, and that isn't added. The few drawn atoms leave the zero of the shifts with a hole unsure by about 0.04 eV, or 8% of a shift of 0.5 eV. In five defects' cells, a cutoff of 600 eV or four k-points moved r²SCAN's shifts by at most 0.01 eV, or 2% of their mean size. Between gases, such shifts were within about 5% of those of PySCF with all electrons, though each metal had only two or three gases. No larger cell was tried, and no second code has repeated a film. Against hydroxyls' measured O 1s shifts in eight crystalline hydroxides and oxyhydroxides, r²SCAN's were 14% (0.16 eV) off on average, mostly too small, which passes our bar of 25%. LAK's and HSE06's were 12% off. In amorphous InGaZnO₄, ZnGa₂O₄ and ZnAl₂O₄, seven separations of O 1s from a metal's line, less the same in that metal's own oxide, were 92% (0.23 eV) off in r²SCAN, which misses that bar, though the sources themselves scatter by 0.1 to 0.3 eV. The shifts of metal–metal bonds in GaSe and InSe had the right sign and were 33% too small, but are too few for a test. No shift at a vacancy or a hydride was checked."], "members": [{"member": "cell 1, site 126, O 109 (InGa)", "note": "Its form is shallow in r²SCAN, and may ionise in a larger cell. Its form is of a sort that in HSE06 is almost never as stable as charge +1, except in Ga-rich films with no In.", "r²SCAN": 1.99, "LAK": 2.18, "HSE06": 2.01}, {"member": "cell 1, site 134, O 120 (In3)", "note": "Its form is shallow in r²SCAN, and may ionise in a larger cell. Its form leaves a lasting rearrangement of the film. Its form is of a sort that in HSE06 is almost never as stable as charge +1, except in Ga-rich films with no In.", "r²SCAN": 1.58, "LAK": 1.71, "HSE06": 1.59}, {"member": "cell 1, site 140, O 121 (InZn)", "note": "Its form is shallow in r²SCAN, and may ionise in a larger cell. Its form is of a sort that in HSE06 is almost never as stable as charge +1, except in Ga-rich films with no In.", "r²SCAN": 0.5, "LAK": 0.59}, {"member": "cell 1, site 98, O 117 (In2)", "note": "Its form leaves a lasting rearrangement of the film. Its form is of a sort that in HSE06 is almost never as stable as charge +1, except in Ga-rich films with no In.", "r²SCAN": 1.21, "HSE06": 1.22}, {"member": "cell 2, site 130, O 156 (In2Zn)", "note": "Its form is shallow in r²SCAN, and may ionise in a larger cell. Its form is of a sort that in HSE06 is almost never as stable as charge +1, except in Ga-rich films with no In.", "r²SCAN": 0.94, "LAK": 0.98, "HSE06": 0.87}, {"member": "cell 2, site 136, O 131 (In2Zn)", "note": "Its form is of a sort that in HSE06 is almost never as stable as charge +1, except in Ga-rich films with no In.", "LAK": 0.53, "HSE06": 0.4}, {"member": "cell 2, site 167, O 94 (InGa)", "note": "Its form leaves a lasting rearrangement of the film. Its form lies over another that a wider search found at its site. Its form is of a sort that in HSE06 is almost never as stable as charge +1, except in Ga-rich films with no In.", "r²SCAN": 1.67, "LAK": 1.82, "HSE06": 1.67}, {"member": "cell 2, site 167, from a search of the whole cell, O 105 (In2Zn)", "note": "Its form leaves a lasting rearrangement of the film. Its form is of a sort that in HSE06 is almost never as stable as charge +1, except in Ga-rich films with no In.", "r²SCAN": 1.69, "LAK": 1.81, "HSE06": 1.69}, {"member": "cell 2, site 171, O 133 (In2Zn)", "note": "Its form leaves a lasting rearrangement of the film. Its form is of a sort that in HSE06 is almost never as stable as charge +1, except in Ga-rich films with no In.", "r²SCAN": 0.59, "LAK": 0.64, "HSE06": 0.57}, {"member": "cell 3, site 163, O 123 (In2)", "note": "Its form leaves a lasting rearrangement of the film. Its form lies over another that a wider search found at its site. Its form is of a sort that in HSE06 is almost never as stable as charge +1, except in Ga-rich films with no In. Its form relaxes to another structure in HSE06.", "r²SCAN": 1.31, "LAK": 1.42, "HSE06": 1.32}, {"member": "cell 3, site 163, from a search of the whole cell, O 158 (In2)", "note": "Its form is shallow in r²SCAN, and may ionise in a larger cell. Its form is of a sort that in HSE06 is almost never as stable as charge +1, except in Ga-rich films with no In.", "r²SCAN": 0.86, "LAK": 0.98, "HSE06": 0.81}, {"note": "Its form is of a sort that in HSE06 is almost never as stable as charge +1, except in Ga-rich films with no In."}, {"member": "cell 3, site 166, O 166 (InGa)", "note": "Its form leaves a lasting rearrangement of the film. Its form is of a sort that in HSE06 is almost never as stable as charge +1, except in Ga-rich films with no In.", "r²SCAN": 0.71, "LAK": 0.82, "HSE06": 0.69}, {"member": "cell 3, site 84, O 111 (In3)", "note": "Its form leaves a lasting rearrangement of the film. Its form is of a sort that in HSE06 is almost never as stable as charge +1, except in Ga-rich films with no In.", "r²SCAN": 1.29, "LAK": 1.44, "HSE06": 1.28}, {"member": "cell 4, site 133, O 74 (In3)", "note": "Its form is shallow in r²SCAN, and may ionise in a larger cell. Its form is of a sort that in HSE06 is almost never as stable as charge +1, except in Ga-rich films with no In.", "LAK": 1.59, "HSE06": 1.49}, {"member": "cell 4, site 160, O 140 (InZn2)", "note": "Its form is shallow in r²SCAN, and may ionise in a larger cell. Its form is of a sort that in HSE06 is almost never as stable as charge +1, except in Ga-rich films with no In.", "r²SCAN": 0.79, "LAK": 0.86, "HSE06": 0.75}, {"member": "cell 4, site 168, O 163 (In2)", "note": "Its form is shallow in r²SCAN, and may ionise in a larger cell. Its form leaves a lasting rearrangement of the film. Its form is of a sort that in HSE06 is almost never as stable as charge +1, except in Ga-rich films with no In.", "r²SCAN": 0.93, "LAK": 1.0, "HSE06": 0.86}, {"member": "cell 4, site 98, O 73 (In3)", "note": "Its form is shallow in r²SCAN, and may ionise in a larger cell. Its form is of a sort that in HSE06 is almost never as stable as charge +1, except in Ga-rich films with no In.", "r²SCAN": 0.72, "LAK": 0.8, "HSE06": 0.63}, {"member": "cell 5, site 103, O 100 (In2Zn)", "note": "Its form is shallow in r²SCAN, and may ionise in a larger cell. Its form lies over another that a wider search found at its site. Its form is of a sort that in HSE06 is almost never as stable as charge +1, except in Ga-rich films with no In.", "r²SCAN": 1.59, "LAK": 1.71, "HSE06": 1.54}, {"member": "cell 5, site 151, O 87 (In2Zn)", "note": "Its form is shallow in r²SCAN, and may ionise in a larger cell. Its form leaves a lasting rearrangement of the film. Its form is of a sort that in HSE06 is almost never as stable as charge +1, except in Ga-rich films with no In.", "r²SCAN": 1.92, "LAK": 2.07, "HSE06": 1.94}, {"member": "cell 5, site 157, O 110 (In2Ga)", "note": "Its form is of a sort that in HSE06 is almost never as stable as charge +1, except in Ga-rich films with no In. Its form relaxes to another structure in HSE06.", "r²SCAN": 1.97, "LAK": 2.07, "HSE06": 1.98}, {"note": "Its form leaves a lasting rearrangement of the film. Its form is of a sort that in HSE06 is almost never as stable as charge +1, except in Ga-rich films with no In.", "r²SCAN": 0.5, "LAK": 0.66, "HSE06": 0.46}, {"member": "cell 6, site 143, O 91 (In2)", "note": "Its form leaves a lasting rearrangement of the film. Its form is of a sort that in HSE06 is almost never as stable as charge +1, except in Ga-rich films with no In.", "r²SCAN": 0.46, "LAK": 0.56, "HSE06": 0.46}, {"member": "cell 6, site 170, O 170 (In3)", "note": "Its form leaves a lasting rearrangement of the film. Its form is of a sort that in HSE06 is almost never as stable as charge +1, except in Ga-rich films with no In.", "r²SCAN": 1.11, "LAK": 1.25, "HSE06": 1.09}, {"member": "cell 6, site 173, O 96 (In2)", "note": "Its form is shallow in r²SCAN, and may ionise in a larger cell. Its form is of a sort that in HSE06 is almost never as stable as charge +1, except in Ga-rich films with no In.", "r²SCAN": 1.3, "LAK": 1.44, "HSE06": 1.3}, {"member": "cell 6, site 86, O 152 (InZn)", "note": "Its form is shallow in r²SCAN, and may ionise in a larger cell. Its form leaves a lasting rearrangement of the film. Its form is of a sort that in HSE06 is almost never as stable as charge +1, except in Ga-rich films with no In.", "r²SCAN": 0.96, "LAK": 1.07, "HSE06": 0.91}, {"member": "cell 7, site 106, O 106 (In3)", "note": "Its form leaves a lasting rearrangement of the film. Its form is of a sort that in HSE06 is almost never as stable as charge +1, except in Ga-rich films with no In.", "LAK": 1.53, "HSE06": 1.41}, {"member": "cell 7, site 130, O 113 (In3)", "note": "Its form is shallow in r²SCAN, and may ionise in a larger cell. Its form lies over another that a wider search found at its site. Its form is of a sort that in HSE06 is almost never as stable as charge +1, except in Ga-rich films with no In. Its form relaxes to another structure in HSE06.", "r²SCAN": 1.31, "LAK": 1.43, "HSE06": 1.29}, {"member": "cell 7, site 164, O 119 (In2Zn)", "note": "Its form is shallow in r²SCAN, and may ionise in a larger cell. Its form is of a sort that in HSE06 is almost never as stable as charge +1, except in Ga-rich films with no In.", "r²SCAN": 1.21, "LAK": 1.31, "HSE06": 1.17}, {"member": "cell 7, site 169, O 120 (In2Ga)", "note": "Its form leaves a lasting rearrangement of the film. Its form is of a sort that in HSE06 is almost never as stable as charge +1, except in Ga-rich films with no In.", "r²SCAN": 2.72, "LAK": 2.91, "HSE06": 2.78}]}, {"quantity": "the O 1s shift of the most changed O within 4 Å at charge −1, with the hole, in eV", "methods_and_checks": ["Plane-wave PAW DFT in VASP 6.6.1, with the potentials In_d, Ga_d_GW, Zn, O and H, at 450 eV, in a periodic amorphous cell of about 72 metal atoms, made self-consistent at the one k-point (¼, ¼, ¼). Each run begins with a rough one in PBEsol, which in a charged cell gives a BRMIX warning, as it starts from neutral atoms. Every run is a single point at a structure that r²SCAN relaxed in our DFT code, in a cell that a learned potential had quenched. A defect's structure is a minimum from a search about one site. It needn't be the lowest there, nor its charge the stable one. The cell has one defect for about 100 O, and a uniform background cancels any charge. Its O are matched to the perfect film's by the least movement, which also names any vacant site, and a distance from the defect is from the nearest of that site and its H. r²SCAN and LAK are meta-GGAs, and HSE06 is a screened hybrid. A shift is a core electron's binding energy, as XPS sees it, less its element's mean in the perfect cell. An initial-state shift has no hole, and is that of the depth of r²SCAN's 1s level, for the metals too. A shift with the hole comes from the cost in total energy of taking an electron from one atom's O 1s, In 3d, Ga 2p or Zn 2p shell and out of the cell, while the valence electrons relax, without spin, and the atoms and the other core electrons are held. That cost less the 1s level's depth is set against its mean over eight O, or two atoms of that metal, drawn at random from the perfect cell, and the difference is added to the initial-state shift. A defect's cell is aligned with the perfect one on the levels of the half of the atoms that lie furthest from the defect. The atoms described are any hydroxyl's O, the nearest metal to any H on metal and, where electrons are trapped, the nearby metal or pair of metals whose spheres gain most s electrons in r²SCAN. Beside an H, those must also match the metals that hold the electrons in our DFT code. If that leaves no O or no metal, the most changed one is added, which is that within 4 Å whose 1s level the defect moves most, up or down. In, Ga and Zn count as bonded to O within 2.65, 2.35 and 2.5 Å, and to H within 2.45, 2.2 and 2.25, and H to O within 1.3. An initial-state shift can have the wrong sign beside a defect: in our first 450 or so defects, r²SCAN's hole added 0.4 to 1.0 eV at a hydroxyl, and took 0.3 to 1.0 eV from a metal with trapped electrons, 0.2 ± 0.1 from a hydride's metal and 0.1 ± 0.2 from an O beside a vacancy. Beside a charged defect that was alone, with no free carriers, the shifts would be roughly 0.2 eV higher for each positive charge and lower for each negative one, which can be 100% of them, and that isn't added. The few drawn atoms leave the zero of the shifts with a hole unsure by about 0.04 eV, or 8% of a shift of 0.5 eV. In five defects' cells, a cutoff of 600 eV or four k-points moved r²SCAN's shifts by at most 0.01 eV, or 2% of their mean size. Between gases, such shifts were within about 5% of those of PySCF with all electrons, though each metal had only two or three gases. No larger cell was tried, and no second code has repeated a film. Against hydroxyls' measured O 1s shifts in eight crystalline hydroxides and oxyhydroxides, r²SCAN's were 14% (0.16 eV) off on average, mostly too small, which passes our bar of 25%. LAK's and HSE06's were 12% off. In amorphous InGaZnO₄, ZnGa₂O₄ and ZnAl₂O₄, seven separations of O 1s from a metal's line, less the same in that metal's own oxide, were 92% (0.23 eV) off in r²SCAN, which misses that bar, though the sources themselves scatter by 0.1 to 0.3 eV. The shifts of metal–metal bonds in GaSe and InSe had the right sign and were 33% too small, but are too few for a test. No shift at a vacancy or a hydride was checked."], "members": [{"member": "cell 1, site 126, O 74 (InGa2)", "note": "Its form is of a sort that usually isn't the lowest at this charge.", "r²SCAN": 0.32, "LAK": 0.36, "HSE06": 0.34}, {"member": "cell 1, site 134, O 137 (In2Zn)", "note": "Its form is of a sort that usually isn't the lowest at this charge. Its form relaxes to another structure in HSE06.", "r²SCAN": -0.76, "LAK": -0.77, "HSE06": -0.8}, {"member": "cell 1, site 140, O 152 (InGa2)", "note": "Its form is of a sort that usually isn't the lowest at this charge.", "r²SCAN": 0.05, "LAK": 0.07, "HSE06": 0.04}, {"member": "cell 1, site 98, O 93 (In2Zn2)", "note": "Its form leaves a lasting rearrangement of the film. Its form is of a sort that usually isn't the lowest at this charge. Its form relaxes to another structure in HSE06.", "LAK": -0.29, "HSE06": -0.29}, {"member": "cell 2, site 130, O 133 (In3Zn)", "note": "Its form is of a sort that usually isn't the lowest at this charge.", "r²SCAN": -0.61, "LAK": -0.64, "HSE06": -0.65}, {"member": "cell 2, site 136, O 113 (InZn2)", "note": "Its form is of a sort that usually isn't the lowest at this charge.", "r²SCAN": -1.0, "LAK": -1.07, "HSE06": -1.08}, {"member": "cell 2, site 167, O 84 (In4)", "note": "Its form is of a sort that usually isn't the lowest at this charge.", "r²SCAN": -0.57, "LAK": -0.6, "HSE06": -0.59}, {"member": "cell 2, site 171, O 129 (In2Zn)", "note": "Its form is of a sort that usually isn't the lowest at this charge.", "r²SCAN": -0.81, "LAK": -0.85, "HSE06": -0.85}, {"member": "cell 3, site 163, O 163 (In4)", "note": "Its form leaves a lasting rearrangement of the film. Its form is of a sort that usually isn't the lowest at this charge.", "r²SCAN": 0.18, "LAK": 0.17, "HSE06": 0.19}, {"note": "Its form leaves a lasting rearrangement of the film. Its form is of a sort that usually isn't the lowest at this charge.", "r²SCAN": 0.06, "LAK": 0.05, "HSE06": 0.07}, {"member": "cell 3, site 166, O 171 (In2Ga)", "note": "Its form is of a sort that usually isn't the lowest at this charge.", "r²SCAN": -0.04, "LAK": -0.04, "HSE06": -0.05}, {"member": "cell 3, site 84, O 111 (In2GaZn)", "note": "Its form is of a sort that usually isn't the lowest at this charge.", "r²SCAN": -0.23, "LAK": -0.25, "HSE06": -0.24}, {"member": "cell 4, site 133, O 163 (In2Zn)", "note": "Its form is of a sort that usually isn't the lowest at this charge.", "r²SCAN": -0.62, "LAK": -0.59, "HSE06": -0.66}, {"member": "cell 4, site 160, O 152 (InGaZn)", "note": "Its form is of a sort that usually isn't the lowest at this charge.", "r²SCAN": -0.19, "LAK": -0.2, "HSE06": -0.21}, {"member": "cell 4, site 168, O 146 (InZn2)", "note": "Its form leaves a lasting rearrangement of the film. Its form is of a sort that usually isn't the lowest at this charge.", "r²SCAN": -0.51, "LAK": -0.52, "HSE06": -0.56}, {"member": "cell 4, site 98, O 132 (In3Ga)", "note": "Its form leaves a lasting rearrangement of the film. Its form is of a sort that usually isn't the lowest at this charge.", "r²SCAN": -0.53, "LAK": -0.53, "HSE06": -0.54}, {"member": "cell 5, site 103, O 107 (In3Zn)", "note": "Its form is of a sort that usually isn't the lowest at this charge.", "r²SCAN": -0.64, "LAK": -0.68, "HSE06": -0.68}, {"member": "cell 5, site 151, O 86 (In2Ga)", "note": "Its form is of a sort that usually isn't the lowest at this charge.", "r²SCAN": -0.14, "LAK": -0.13, "HSE06": -0.16}, {"member": "cell 5, site 157, O 117 (In3)", "note": "Its form is of a sort that usually isn't the lowest at this charge.", "r²SCAN": -0.24, "LAK": -0.24, "HSE06": -0.26}, {"note": "Its form is of a sort that usually isn't the lowest at this charge.", "HSE06": -0.46}, {"member": "cell 6, site 143, O 79 (InGa2)", "note": "Its form leaves a lasting rearrangement of the film. Its form is of a sort that usually isn't the lowest at this charge.", "r²SCAN": 0.7, "LAK": 0.74, "HSE06": 0.7}, {"member": "cell 6, site 170, O 111 (In2GaZn)", "note": "Its form leaves a lasting rearrangement of the film. Its form is of a sort that usually isn't the lowest at this charge.", "r²SCAN": -0.89, "LAK": -0.93, "HSE06": -0.92}, {"member": "cell 6, site 173, O 120 (In2GaZn)", "note": "Its form leaves a lasting rearrangement of the film. Its form is of a sort that usually isn't the lowest at this charge.", "r²SCAN": 0.35, "LAK": 0.35, "HSE06": 0.36}, {"member": "cell 6, site 86, O 127 (In3)", "note": "Its form leaves a lasting rearrangement of the film. Its form is of a sort that usually isn't the lowest at this charge.", "r²SCAN": -0.58, "LAK": -0.57, "HSE06": -0.58}, {"member": "cell 7, site 106, O 161 (In2Ga2)", "note": "Its form is of a sort that usually isn't the lowest at this charge.", "r²SCAN": -0.1, "LAK": -0.11, "HSE06": -0.11}, {"member": "cell 7, site 130, O 157 (In2Ga)", "note": "Its form is of a sort that usually isn't the lowest at this charge.", "r²SCAN": -0.09, "LAK": -0.07, "HSE06": -0.09}, {"member": "cell 7, site 164, O 107 (In3)", "note": "Its form is of a sort that usually isn't the lowest at this charge.", "r²SCAN": -0.1, "LAK": -0.09, "HSE06": -0.09}, {"member": "cell 7, site 169, O 87 (In2Zn)", "note": "Its form is of a sort that usually isn't the lowest at this charge.", "r²SCAN": -0.73, "LAK": -0.76, "HSE06": -0.78}]}, {"quantity": "the Zn 2p shift of the nearest metal to an H on metal at charge −1, with the hole, in eV", "methods_and_checks": ["Plane-wave PAW DFT in VASP 6.6.1, with the potentials In_d, Ga_d_GW, Zn, O and H, at 450 eV, in a periodic amorphous cell of about 72 metal atoms, made self-consistent at the one k-point (¼, ¼, ¼). Each run begins with a rough one in PBEsol, which in a charged cell gives a BRMIX warning, as it starts from neutral atoms. Every run is a single point at a structure that r²SCAN relaxed in our DFT code, in a cell that a learned potential had quenched. A defect's structure is a minimum from a search about one site. It needn't be the lowest there, nor its charge the stable one. The cell has one defect for about 100 O, and a uniform background cancels any charge. Its O are matched to the perfect film's by the least movement, which also names any vacant site, and a distance from the defect is from the nearest of that site and its H. r²SCAN and LAK are meta-GGAs, and HSE06 is a screened hybrid. A shift is a core electron's binding energy, as XPS sees it, less its element's mean in the perfect cell. An initial-state shift has no hole, and is that of the depth of r²SCAN's 1s level, for the metals too. A shift with the hole comes from the cost in total energy of taking an electron from one atom's O 1s, In 3d, Ga 2p or Zn 2p shell and out of the cell, while the valence electrons relax, without spin, and the atoms and the other core electrons are held. That cost less the 1s level's depth is set against its mean over eight O, or two atoms of that metal, drawn at random from the perfect cell, and the difference is added to the initial-state shift. A defect's cell is aligned with the perfect one on the levels of the half of the atoms that lie furthest from the defect. The atoms described are any hydroxyl's O, the nearest metal to any H on metal and, where electrons are trapped, the nearby metal or pair of metals whose spheres gain most s electrons in r²SCAN. Beside an H, those must also match the metals that hold the electrons in our DFT code. If that leaves no O or no metal, the most changed one is added, which is that within 4 Å whose 1s level the defect moves most, up or down. In, Ga and Zn count as bonded to O within 2.65, 2.35 and 2.5 Å, and to H within 2.45, 2.2 and 2.25, and H to O within 1.3. An initial-state shift can have the wrong sign beside a defect: in our first 450 or so defects, r²SCAN's hole added 0.4 to 1.0 eV at a hydroxyl, and took 0.3 to 1.0 eV from a metal with trapped electrons, 0.2 ± 0.1 from a hydride's metal and 0.1 ± 0.2 from an O beside a vacancy. Beside a charged defect that was alone, with no free carriers, the shifts would be roughly 0.2 eV higher for each positive charge and lower for each negative one, which can be 100% of them, and that isn't added. The few drawn atoms leave the zero of the shifts with a hole unsure by about 0.04 eV, or 8% of a shift of 0.5 eV. In five defects' cells, a cutoff of 600 eV or four k-points moved r²SCAN's shifts by at most 0.01 eV, or 2% of their mean size. Between gases, such shifts were within about 5% of those of PySCF with all electrons, though each metal had only two or three gases. No larger cell was tried, and no second code has repeated a film. Against hydroxyls' measured O 1s shifts in eight crystalline hydroxides and oxyhydroxides, r²SCAN's were 14% (0.16 eV) off on average, mostly too small, which passes our bar of 25%. LAK's and HSE06's were 12% off. In amorphous InGaZnO₄, ZnGa₂O₄ and ZnAl₂O₄, seven separations of O 1s from a metal's line, less the same in that metal's own oxide, were 92% (0.23 eV) off in r²SCAN, which misses that bar, though the sources themselves scatter by 0.1 to 0.3 eV. The shifts of metal–metal bonds in GaSe and InSe had the right sign and were 33% too small, but are too few for a test. No shift at a vacancy or a hydride was checked."], "members": [{"member": "cell 1, site 126, Zn 65 (3 O and 1 H)", "note": "Its form is of a sort that usually isn't the lowest at this charge.", "r²SCAN": 0.09, "LAK": 0.09, "HSE06": 0.08}, {"member": "cell 3, site 163, Zn 68 (3 O and 1 H)", "note": "Its form leaves a lasting rearrangement of the film. Its form is of a sort that usually isn't the lowest at this charge.", "r²SCAN": 0.06, "LAK": 0.03, "HSE06": 0.05}, {"note": "Its form leaves a lasting rearrangement of the film. Its form is of a sort that usually isn't the lowest at this charge.", "r²SCAN": 0.13, "LAK": 0.08, "HSE06": 0.11}, {"member": "cell 3, site 166, Zn 69 (4 O and 1 H)", "note": "Its form is of a sort that usually isn't the lowest at this charge.", "r²SCAN": -0.09, "LAK": -0.1, "HSE06": -0.09}, {"member": "cell 4, site 133, Zn 65 (3 O and 1 H)", "note": "Its form is of a sort that usually isn't the lowest at this charge.", "r²SCAN": -0.1, "LAK": -0.15, "HSE06": -0.15}, {"member": "cell 5, site 103, Zn 65 (3 O and 1 H)", "note": "Its form is of a sort that usually isn't the lowest at this charge.", "r²SCAN": -0.26, "LAK": -0.32}, {"member": "cell 5, site 151, Zn 64 (3 O and 1 H)", "note": "Its form is of a sort that usually isn't the lowest at this charge.", "r²SCAN": -0.17, "LAK": -0.18, "HSE06": -0.25}, {"member": "cell 6, site 170, Zn 71 (4 O and 1 H)", "note": "Its form leaves a lasting rearrangement of the film. Its form is of a sort that usually isn't the lowest at this charge.", "LAK": 0.24}, {"member": "cell 6, site 86, Zn 62 (3 O and 1 H)", "note": "Its form leaves a lasting rearrangement of the film. Its form is of a sort that usually isn't the lowest at this charge.", "r²SCAN": -0.03, "LAK": -0.1, "HSE06": -0.03}, {"member": "cell 7, site 164, Zn 60 (4 O and 1 H)", "note": "Its form is of a sort that usually isn't the lowest at this charge.", "r²SCAN": 0.35, "LAK": 0.34, "HSE06": 0.35}]}, {"quantity": "the In 3d shift of the nearest metal to an H on metal at charge −1, with the hole, in eV", "methods_and_checks": ["Plane-wave PAW DFT in VASP 6.6.1, with the potentials In_d, Ga_d_GW, Zn, O and H, at 450 eV, in a periodic amorphous cell of about 72 metal atoms, made self-consistent at the one k-point (¼, ¼, ¼). Each run begins with a rough one in PBEsol, which in a charged cell gives a BRMIX warning, as it starts from neutral atoms. Every run is a single point at a structure that r²SCAN relaxed in our DFT code, in a cell that a learned potential had quenched. A defect's structure is a minimum from a search about one site. It needn't be the lowest there, nor its charge the stable one. The cell has one defect for about 100 O, and a uniform background cancels any charge. Its O are matched to the perfect film's by the least movement, which also names any vacant site, and a distance from the defect is from the nearest of that site and its H. r²SCAN and LAK are meta-GGAs, and HSE06 is a screened hybrid. A shift is a core electron's binding energy, as XPS sees it, less its element's mean in the perfect cell. An initial-state shift has no hole, and is that of the depth of r²SCAN's 1s level, for the metals too. A shift with the hole comes from the cost in total energy of taking an electron from one atom's O 1s, In 3d, Ga 2p or Zn 2p shell and out of the cell, while the valence electrons relax, without spin, and the atoms and the other core electrons are held. That cost less the 1s level's depth is set against its mean over eight O, or two atoms of that metal, drawn at random from the perfect cell, and the difference is added to the initial-state shift. A defect's cell is aligned with the perfect one on the levels of the half of the atoms that lie furthest from the defect. The atoms described are any hydroxyl's O, the nearest metal to any H on metal and, where electrons are trapped, the nearby metal or pair of metals whose spheres gain most s electrons in r²SCAN. Beside an H, those must also match the metals that hold the electrons in our DFT code. If that leaves no O or no metal, the most changed one is added, which is that within 4 Å whose 1s level the defect moves most, up or down. In, Ga and Zn count as bonded to O within 2.65, 2.35 and 2.5 Å, and to H within 2.45, 2.2 and 2.25, and H to O within 1.3. An initial-state shift can have the wrong sign beside a defect: in our first 450 or so defects, r²SCAN's hole added 0.4 to 1.0 eV at a hydroxyl, and took 0.3 to 1.0 eV from a metal with trapped electrons, 0.2 ± 0.1 from a hydride's metal and 0.1 ± 0.2 from an O beside a vacancy. Beside a charged defect that was alone, with no free carriers, the shifts would be roughly 0.2 eV higher for each positive charge and lower for each negative one, which can be 100% of them, and that isn't added. The few drawn atoms leave the zero of the shifts with a hole unsure by about 0.04 eV, or 8% of a shift of 0.5 eV. In five defects' cells, a cutoff of 600 eV or four k-points moved r²SCAN's shifts by at most 0.01 eV, or 2% of their mean size. Between gases, such shifts were within about 5% of those of PySCF with all electrons, though each metal had only two or three gases. No larger cell was tried, and no second code has repeated a film. Against hydroxyls' measured O 1s shifts in eight crystalline hydroxides and oxyhydroxides, r²SCAN's were 14% (0.16 eV) off on average, mostly too small, which passes our bar of 25%. LAK's and HSE06's were 12% off. In amorphous InGaZnO₄, ZnGa₂O₄ and ZnAl₂O₄, seven separations of O 1s from a metal's line, less the same in that metal's own oxide, were 92% (0.23 eV) off in r²SCAN, which misses that bar, though the sources themselves scatter by 0.1 to 0.3 eV. The shifts of metal–metal bonds in GaSe and InSe had the right sign and were 33% too small, but are too few for a test. No shift at a vacancy or a hydride was checked."], "members": [{"member": "cell 1, site 134, In 11 (5 O and 1 H)", "note": "Its form is of a sort that usually isn't the lowest at this charge. Its form relaxes to another structure in HSE06.", "HSE06": -0.45}, {"member": "cell 1, site 140, In 9 (4 O and 1 H)", "note": "Its form is of a sort that usually isn't the lowest at this charge.", "r²SCAN": -0.06, "LAK": -0.06, "HSE06": -0.05}, {"member": "cell 1, site 98, In 12 (4 O and 1 H)", "note": "Its form leaves a lasting rearrangement of the film. Its form is of a sort that usually isn't the lowest at this charge. Its form relaxes to another structure in HSE06.", "r²SCAN": 0.17, "LAK": 0.19, "HSE06": 0.18}, {"member": "cell 2, site 130, In 9 (5 O and 1 H)", "note": "Its form is of a sort that usually isn't the lowest at this charge.", "r²SCAN": -0.3, "LAK": -0.33, "HSE06": -0.33}, {"member": "cell 2, site 136, In 8 (5 O and 1 H)", "note": "Its form is of a sort that usually isn't the lowest at this charge.", "r²SCAN": -0.04, "LAK": -0.07, "HSE06": -0.04}, {"member": "cell 2, site 167, In 7 (4 O and 1 H)", "note": "Its form is of a sort that usually isn't the lowest at this charge.", "r²SCAN": -0.23, "LAK": -0.25, "HSE06": -0.24}, {"member": "cell 2, site 171, In 19 (5 O and 1 H)", "note": "Its form is of a sort that usually isn't the lowest at this charge.", "r²SCAN": -0.16, "LAK": -0.15, "HSE06": -0.18}, {"member": "cell 3, site 84, In 22 (4 O and 1 H)", "note": "Its form is of a sort that usually isn't the lowest at this charge.", "r²SCAN": -0.08, "LAK": -0.09, "HSE06": -0.07}, {"member": "cell 4, site 160, In 41 (5 O and 1 H)", "note": "Its form is of a sort that usually isn't the lowest at this charge.", "r²SCAN": 0.04, "LAK": 0.05, "HSE06": 0.01}, {"member": "cell 4, site 168, In 2 (4 O and 1 H)", "note": "Its form leaves a lasting rearrangement of the film. Its form is of a sort that usually isn't the lowest at this charge.", "r²SCAN": -0.2, "LAK": -0.19, "HSE06": -0.26}, {"member": "cell 4, site 98, In 37 (5 O and 1 H)", "note": "Its form leaves a lasting rearrangement of the film. Its form is of a sort that usually isn't the lowest at this charge.", "r²SCAN": 0.13, "LAK": 0.16, "HSE06": 0.09}, {"member": "cell 5, site 157, In 5 (4 O and 1 H)", "note": "Its form is of a sort that usually isn't the lowest at this charge.", "r²SCAN": -0.05, "LAK": -0.06, "HSE06": -0.05}, {"note": "Its form is of a sort that usually isn't the lowest at this charge.", "LAK": -0.29}, {"member": "cell 7, site 130, In 4 (4 O and 1 H)", "note": "Its form is of a sort that usually isn't the lowest at this charge.", "r²SCAN": -0.06, "LAK": -0.12, "HSE06": -0.06}, {"member": "cell 7, site 169, In 24 (4 O and 1 H)", "note": "Its form is of a sort that usually isn't the lowest at this charge.", "r²SCAN": 0.21, "LAK": 0.18, "HSE06": 0.21}]}, {"quantity": "the Zn 2p shift of a metal with a share of the trapped electrons at charge −1 (with two electrons trapped on metals), with the hole, in eV", "methods_and_checks": ["Plane-wave PAW DFT in VASP 6.6.1, with the potentials In_d, Ga_d_GW, Zn, O and H, at 450 eV, in a periodic amorphous cell of about 72 metal atoms, made self-consistent at the one k-point (¼, ¼, ¼). Each run begins with a rough one in PBEsol, which in a charged cell gives a BRMIX warning, as it starts from neutral atoms. Every run is a single point at a structure that r²SCAN relaxed in our DFT code, in a cell that a learned potential had quenched. A defect's structure is a minimum from a search about one site. It needn't be the lowest there, nor its charge the stable one. The cell has one defect for about 100 O, and a uniform background cancels any charge. Its O are matched to the perfect film's by the least movement, which also names any vacant site, and a distance from the defect is from the nearest of that site and its H. r²SCAN and LAK are meta-GGAs, and HSE06 is a screened hybrid. A shift is a core electron's binding energy, as XPS sees it, less its element's mean in the perfect cell. An initial-state shift has no hole, and is that of the depth of r²SCAN's 1s level, for the metals too. A shift with the hole comes from the cost in total energy of taking an electron from one atom's O 1s, In 3d, Ga 2p or Zn 2p shell and out of the cell, while the valence electrons relax, without spin, and the atoms and the other core electrons are held. That cost less the 1s level's depth is set against its mean over eight O, or two atoms of that metal, drawn at random from the perfect cell, and the difference is added to the initial-state shift. A defect's cell is aligned with the perfect one on the levels of the half of the atoms that lie furthest from the defect. The atoms described are any hydroxyl's O, the nearest metal to any H on metal and, where electrons are trapped, the nearby metal or pair of metals whose spheres gain most s electrons in r²SCAN. Beside an H, those must also match the metals that hold the electrons in our DFT code. If that leaves no O or no metal, the most changed one is added, which is that within 4 Å whose 1s level the defect moves most, up or down. In, Ga and Zn count as bonded to O within 2.65, 2.35 and 2.5 Å, and to H within 2.45, 2.2 and 2.25, and H to O within 1.3. An initial-state shift can have the wrong sign beside a defect: in our first 450 or so defects, r²SCAN's hole added 0.4 to 1.0 eV at a hydroxyl, and took 0.3 to 1.0 eV from a metal with trapped electrons, 0.2 ± 0.1 from a hydride's metal and 0.1 ± 0.2 from an O beside a vacancy. Beside a charged defect that was alone, with no free carriers, the shifts would be roughly 0.2 eV higher for each positive charge and lower for each negative one, which can be 100% of them, and that isn't added. The few drawn atoms leave the zero of the shifts with a hole unsure by about 0.04 eV, or 8% of a shift of 0.5 eV. In five defects' cells, a cutoff of 600 eV or four k-points moved r²SCAN's shifts by at most 0.01 eV, or 2% of their mean size. Between gases, such shifts were within about 5% of those of PySCF with all electrons, though each metal had only two or three gases. No larger cell was tried, and no second code has repeated a film. Against hydroxyls' measured O 1s shifts in eight crystalline hydroxides and oxyhydroxides, r²SCAN's were 14% (0.16 eV) off on average, mostly too small, which passes our bar of 25%. LAK's and HSE06's were 12% off. In amorphous InGaZnO₄, ZnGa₂O₄ and ZnAl₂O₄, seven separations of O 1s from a metal's line, less the same in that metal's own oxide, were 92% (0.23 eV) off in r²SCAN, which misses that bar, though the sources themselves scatter by 0.1 to 0.3 eV. The shifts of metal–metal bonds in GaSe and InSe had the right sign and were 33% too small, but are too few for a test. No shift at a vacancy or a hydride was checked."], "members": [{"member": "cell 1, site 140, Zn 62 (2 O)", "note": "Its form is shallow in r²SCAN, and may ionise in a larger cell. Its form is of a sort that in HSE06 is almost never as stable as charge +1, except in Ga-rich films with no In.", "r²SCAN": -0.05, "LAK": -0.12, "HSE06": -0.11}, {"member": "cell 4, site 133, Zn 65 (3 O)", "note": "Its form is shallow in r²SCAN, and may ionise in a larger cell. Its form is of a sort that in HSE06 is almost never as stable as charge +1, except in Ga-rich films with no In.", "r²SCAN": 0.01, "LAK": -0.07, "HSE06": -0.12}, {"member": "cell 4, site 98, Zn 61 (3 O)", "note": "Its form is shallow in r²SCAN, and may ionise in a larger cell. Its form is of a sort that in HSE06 is almost never as stable as charge +1, except in Ga-rich films with no In.", "r²SCAN": -0.4, "LAK": -0.51, "HSE06": -0.51}, {"member": "cell 6, site 86, Zn 70 (3 O)", "note": "Its form is shallow in r²SCAN, and may ionise in a larger cell. Its form leaves a lasting rearrangement of the film. Its form is of a sort that in HSE06 is almost never as stable as charge +1, except in Ga-rich films with no In.", "r²SCAN": -0.37, "LAK": -0.51, "HSE06": -0.51}], "agreement": {"margin": 0.05, "all methods": {"on_each_member's_sign": {"agree": 2, "disagree": 0, "too_close_to_tell": 2}, "on_each_pair's_order": {"agree": 4, "disagree": 0, "too_close_to_tell": 2}}, "LAK against r²SCAN": {"on_each_member's_sign": {"agree": 2, "disagree": 0, "too_close_to_tell": 2}, "on_each_pair's_order": {"agree": 4, "disagree": 0, "too_close_to_tell": 2}, "mean_difference": -0.1, "mean_absolute_difference_as_percent_of_the_mean_size": 48.2, "mean_absolute_difference_in_changes_between_members_as_percent_of_their_mean_size": 15.5}, "HSE06 against r²SCAN": {"on_each_member's_sign": {"agree": 2, "disagree": 0, "too_close_to_tell": 2}, "on_each_pair's_order": {"agree": 4, "disagree": 0, "too_close_to_tell": 2}, "mean_difference": -0.11, "mean_absolute_difference_as_percent_of_the_mean_size": 53.0, "mean_absolute_difference_in_changes_between_members_as_percent_of_their_mean_size": 16.8}}}, {"quantity": "the Zn 2p shift of the most changed metal within 4 Å at charge +1, with the hole, in eV", "methods_and_checks": ["Plane-wave PAW DFT in VASP 6.6.1, with the potentials In_d, Ga_d_GW, Zn, O and H, at 450 eV, in a periodic amorphous cell of about 72 metal atoms, made self-consistent at the one k-point (¼, ¼, ¼). Each run begins with a rough one in PBEsol, which in a charged cell gives a BRMIX warning, as it starts from neutral atoms. Every run is a single point at a structure that r²SCAN relaxed in our DFT code, in a cell that a learned potential had quenched. A defect's structure is a minimum from a search about one site. It needn't be the lowest there, nor its charge the stable one. The cell has one defect for about 100 O, and a uniform background cancels any charge. Its O are matched to the perfect film's by the least movement, which also names any vacant site, and a distance from the defect is from the nearest of that site and its H. r²SCAN and LAK are meta-GGAs, and HSE06 is a screened hybrid. A shift is a core electron's binding energy, as XPS sees it, less its element's mean in the perfect cell. An initial-state shift has no hole, and is that of the depth of r²SCAN's 1s level, for the metals too. A shift with the hole comes from the cost in total energy of taking an electron from one atom's O 1s, In 3d, Ga 2p or Zn 2p shell and out of the cell, while the valence electrons relax, without spin, and the atoms and the other core electrons are held. That cost less the 1s level's depth is set against its mean over eight O, or two atoms of that metal, drawn at random from the perfect cell, and the difference is added to the initial-state shift. A defect's cell is aligned with the perfect one on the levels of the half of the atoms that lie furthest from the defect. The atoms described are any hydroxyl's O, the nearest metal to any H on metal and, where electrons are trapped, the nearby metal or pair of metals whose spheres gain most s electrons in r²SCAN. Beside an H, those must also match the metals that hold the electrons in our DFT code. If that leaves no O or no metal, the most changed one is added, which is that within 4 Å whose 1s level the defect moves most, up or down. In, Ga and Zn count as bonded to O within 2.65, 2.35 and 2.5 Å, and to H within 2.45, 2.2 and 2.25, and H to O within 1.3. An initial-state shift can have the wrong sign beside a defect: in our first 450 or so defects, r²SCAN's hole added 0.4 to 1.0 eV at a hydroxyl, and took 0.3 to 1.0 eV from a metal with trapped electrons, 0.2 ± 0.1 from a hydride's metal and 0.1 ± 0.2 from an O beside a vacancy. Beside a charged defect that was alone, with no free carriers, the shifts would be roughly 0.2 eV higher for each positive charge and lower for each negative one, which can be 100% of them, and that isn't added. The few drawn atoms leave the zero of the shifts with a hole unsure by about 0.04 eV, or 8% of a shift of 0.5 eV. In five defects' cells, a cutoff of 600 eV or four k-points moved r²SCAN's shifts by at most 0.01 eV, or 2% of their mean size. Between gases, such shifts were within about 5% of those of PySCF with all electrons, though each metal had only two or three gases. No larger cell was tried, and no second code has repeated a film. Against hydroxyls' measured O 1s shifts in eight crystalline hydroxides and oxyhydroxides, r²SCAN's were 14% (0.16 eV) off on average, mostly too small, which passes our bar of 25%. LAK's and HSE06's were 12% off. In amorphous InGaZnO₄, ZnGa₂O₄ and ZnAl₂O₄, seven separations of O 1s from a metal's line, less the same in that metal's own oxide, were 92% (0.23 eV) off in r²SCAN, which misses that bar, though the sources themselves scatter by 0.1 to 0.3 eV. The shifts of metal–metal bonds in GaSe and InSe had the right sign and were 33% too small, but are too few for a test. No shift at a vacancy or a hydride was checked."], "members": [{"member": "cell 2, site 130, Zn 70 (4 O)", "note": "Its form leaves a lasting rearrangement of the film. Its form lies over another that a wider search found at its site.", "r²SCAN": 0.36, "LAK": 0.41, "HSE06": 0.35}, {"member": "cell 5, site 103, from a later search, Zn 65 (4 O)", "r²SCAN": -0.25, "HSE06": -0.26}, {"member": "cell 6, site 173, Zn 70 (4 O)", "note": "Its form lies over another that a wider search found at its site.", "r²SCAN": 0.3, "HSE06": 0.33}, {"member": "cell 6, site 173, from a later search, Zn 66 (4 O)", "r²SCAN": -0.47, "LAK": -0.55, "HSE06": -0.47}]}, {"quantity": "the Ga 2p shift of a metal with a share of the trapped electrons at charge −1 (with two electrons trapped on metals), with the hole, in eV", "methods_and_checks": ["Plane-wave PAW DFT in VASP 6.6.1, with the potentials In_d, Ga_d_GW, Zn, O and H, at 450 eV, in a periodic amorphous cell of about 72 metal atoms, made self-consistent at the one k-point (¼, ¼, ¼). Each run begins with a rough one in PBEsol, which in a charged cell gives a BRMIX warning, as it starts from neutral atoms. Every run is a single point at a structure that r²SCAN relaxed in our DFT code, in a cell that a learned potential had quenched. A defect's structure is a minimum from a search about one site. It needn't be the lowest there, nor its charge the stable one. The cell has one defect for about 100 O, and a uniform background cancels any charge. Its O are matched to the perfect film's by the least movement, which also names any vacant site, and a distance from the defect is from the nearest of that site and its H. r²SCAN and LAK are meta-GGAs, and HSE06 is a screened hybrid. A shift is a core electron's binding energy, as XPS sees it, less its element's mean in the perfect cell. An initial-state shift has no hole, and is that of the depth of r²SCAN's 1s level, for the metals too. A shift with the hole comes from the cost in total energy of taking an electron from one atom's O 1s, In 3d, Ga 2p or Zn 2p shell and out of the cell, while the valence electrons relax, without spin, and the atoms and the other core electrons are held. That cost less the 1s level's depth is set against its mean over eight O, or two atoms of that metal, drawn at random from the perfect cell, and the difference is added to the initial-state shift. A defect's cell is aligned with the perfect one on the levels of the half of the atoms that lie furthest from the defect. The atoms described are any hydroxyl's O, the nearest metal to any H on metal and, where electrons are trapped, the nearby metal or pair of metals whose spheres gain most s electrons in r²SCAN. Beside an H, those must also match the metals that hold the electrons in our DFT code. If that leaves no O or no metal, the most changed one is added, which is that within 4 Å whose 1s level the defect moves most, up or down. In, Ga and Zn count as bonded to O within 2.65, 2.35 and 2.5 Å, and to H within 2.45, 2.2 and 2.25, and H to O within 1.3. An initial-state shift can have the wrong sign beside a defect: in our first 450 or so defects, r²SCAN's hole added 0.4 to 1.0 eV at a hydroxyl, and took 0.3 to 1.0 eV from a metal with trapped electrons, 0.2 ± 0.1 from a hydride's metal and 0.1 ± 0.2 from an O beside a vacancy. Beside a charged defect that was alone, with no free carriers, the shifts would be roughly 0.2 eV higher for each positive charge and lower for each negative one, which can be 100% of them, and that isn't added. The few drawn atoms leave the zero of the shifts with a hole unsure by about 0.04 eV, or 8% of a shift of 0.5 eV. In five defects' cells, a cutoff of 600 eV or four k-points moved r²SCAN's shifts by at most 0.01 eV, or 2% of their mean size. Between gases, such shifts were within about 5% of those of PySCF with all electrons, though each metal had only two or three gases. No larger cell was tried, and no second code has repeated a film. Against hydroxyls' measured O 1s shifts in eight crystalline hydroxides and oxyhydroxides, r²SCAN's were 14% (0.16 eV) off on average, mostly too small, which passes our bar of 25%. LAK's and HSE06's were 12% off. In amorphous InGaZnO₄, ZnGa₂O₄ and ZnAl₂O₄, seven separations of O 1s from a metal's line, less the same in that metal's own oxide, were 92% (0.23 eV) off in r²SCAN, which misses that bar, though the sources themselves scatter by 0.1 to 0.3 eV. The shifts of metal–metal bonds in GaSe and InSe had the right sign and were 33% too small, but are too few for a test. No shift at a vacancy or a hydride was checked."], "members": [{"member": "cell 2, site 136, Ga 53 (4 O)", "note": "Its form is of a sort that in HSE06 is almost never as stable as charge +1, except in Ga-rich films with no In.", "r²SCAN": -0.02, "LAK": -0.01, "HSE06": -0.02}, {"member": "cell 4, site 160, Ga 52 (3 O)", "note": "Its form is shallow in r²SCAN, and may ionise in a larger cell. Its form is of a sort that in HSE06 is almost never as stable as charge +1, except in Ga-rich films with no In.", "r²SCAN": -0.75, "LAK": -0.83, "HSE06": -0.85}, {"member": "cell 6, site 86, Ga 58 (3 O)", "note": "Its form is shallow in r²SCAN, and may ionise in a larger cell. Its form leaves a lasting rearrangement of the film. Its form is of a sort that in HSE06 is almost never as stable as charge +1, except in Ga-rich films with no In.", "r²SCAN": -0.85, "LAK": -0.93, "HSE06": -0.99}], "agreement": {"margin": 0.05, "all methods": {"on_each_member's_sign": {"agree": 2, "disagree": 0, "too_close_to_tell": 1}, "on_each_pair's_order": {"agree": 3, "disagree": 0}}, "LAK against r²SCAN": {"on_each_member's_sign": {"agree": 2, "disagree": 0, "too_close_to_tell": 1}, "on_each_pair's_order": {"agree": 3, "disagree": 0}, "mean_difference": -0.05, "mean_absolute_difference_as_percent_of_the_mean_size": 10.5, "mean_absolute_difference_in_changes_between_members_as_percent_of_their_mean_size": 10.8}, "HSE06 against r²SCAN": {"on_each_member's_sign": {"agree": 2, "disagree": 0, "too_close_to_tell": 1}, "on_each_pair's_order": {"agree": 3, "disagree": 0}, "mean_difference": -0.08, "mean_absolute_difference_as_percent_of_the_mean_size": 14.8, "mean_absolute_difference_in_changes_between_members_as_percent_of_their_mean_size": 16.9}}}, {"quantity": "the Ga 2p shift of the most changed metal within 4 Å at charge +1, with the hole, in eV", "methods_and_checks": ["Plane-wave PAW DFT in VASP 6.6.1, with the potentials In_d, Ga_d_GW, Zn, O and H, at 450 eV, in a periodic amorphous cell of about 72 metal atoms, made self-consistent at the one k-point (¼, ¼, ¼). Each run begins with a rough one in PBEsol, which in a charged cell gives a BRMIX warning, as it starts from neutral atoms. Every run is a single point at a structure that r²SCAN relaxed in our DFT code, in a cell that a learned potential had quenched. A defect's structure is a minimum from a search about one site. It needn't be the lowest there, nor its charge the stable one. The cell has one defect for about 100 O, and a uniform background cancels any charge. Its O are matched to the perfect film's by the least movement, which also names any vacant site, and a distance from the defect is from the nearest of that site and its H. r²SCAN and LAK are meta-GGAs, and HSE06 is a screened hybrid. A shift is a core electron's binding energy, as XPS sees it, less its element's mean in the perfect cell. An initial-state shift has no hole, and is that of the depth of r²SCAN's 1s level, for the metals too. A shift with the hole comes from the cost in total energy of taking an electron from one atom's O 1s, In 3d, Ga 2p or Zn 2p shell and out of the cell, while the valence electrons relax, without spin, and the atoms and the other core electrons are held. That cost less the 1s level's depth is set against its mean over eight O, or two atoms of that metal, drawn at random from the perfect cell, and the difference is added to the initial-state shift. A defect's cell is aligned with the perfect one on the levels of the half of the atoms that lie furthest from the defect. The atoms described are any hydroxyl's O, the nearest metal to any H on metal and, where electrons are trapped, the nearby metal or pair of metals whose spheres gain most s electrons in r²SCAN. Beside an H, those must also match the metals that hold the electrons in our DFT code. If that leaves no O or no metal, the most changed one is added, which is that within 4 Å whose 1s level the defect moves most, up or down. In, Ga and Zn count as bonded to O within 2.65, 2.35 and 2.5 Å, and to H within 2.45, 2.2 and 2.25, and H to O within 1.3. An initial-state shift can have the wrong sign beside a defect: in our first 450 or so defects, r²SCAN's hole added 0.4 to 1.0 eV at a hydroxyl, and took 0.3 to 1.0 eV from a metal with trapped electrons, 0.2 ± 0.1 from a hydride's metal and 0.1 ± 0.2 from an O beside a vacancy. Beside a charged defect that was alone, with no free carriers, the shifts would be roughly 0.2 eV higher for each positive charge and lower for each negative one, which can be 100% of them, and that isn't added. The few drawn atoms leave the zero of the shifts with a hole unsure by about 0.04 eV, or 8% of a shift of 0.5 eV. In five defects' cells, a cutoff of 600 eV or four k-points moved r²SCAN's shifts by at most 0.01 eV, or 2% of their mean size. Between gases, such shifts were within about 5% of those of PySCF with all electrons, though each metal had only two or three gases. No larger cell was tried, and no second code has repeated a film. Against hydroxyls' measured O 1s shifts in eight crystalline hydroxides and oxyhydroxides, r²SCAN's were 14% (0.16 eV) off on average, mostly too small, which passes our bar of 25%. LAK's and HSE06's were 12% off. In amorphous InGaZnO₄, ZnGa₂O₄ and ZnAl₂O₄, seven separations of O 1s from a metal's line, less the same in that metal's own oxide, were 92% (0.23 eV) off in r²SCAN, which misses that bar, though the sources themselves scatter by 0.1 to 0.3 eV. The shifts of metal–metal bonds in GaSe and InSe had the right sign and were 33% too small, but are too few for a test. No shift at a vacancy or a hydride was checked."], "members": [{"member": "cell 2, site 167, Ga 57 (4 O)", "r²SCAN": 0.3, "LAK": 0.32, "HSE06": 0.33}, {"member": "cell 3, site 84, Ga 59 (4 O)", "r²SCAN": -0.51, "LAK": -0.6, "HSE06": -0.52}, {"member": "cell 6, site 143, Ga 59 (4 O)", "note": "Its form leaves a lasting rearrangement of the film. Its form relaxes to another structure in HSE06.", "r²SCAN": 0.37, "LAK": 0.37, "HSE06": 0.37}, {"member": "cell 7, site 130, Ga 51 (4 O)", "r²SCAN": 0.58, "LAK": 0.62, "HSE06": 0.62}], "agreement": {"margin": 0.05, "all methods": {"on_each_member's_sign": {"agree": 4, "disagree": 0}, "on_each_pair's_order": {"agree": 5, "disagree": 0, "too_close_to_tell": 1}}, "LAK against r²SCAN": {"on_each_member's_sign": {"agree": 4, "disagree": 0}, "on_each_pair's_order": {"agree": 5, "disagree": 0, "too_close_to_tell": 1}, "mean_difference": -0.0075, "mean_absolute_difference_as_percent_of_the_mean_size": 8.5, "mean_absolute_difference_in_changes_between_members_as_percent_of_their_mean_size": 12.3}, "HSE06 against r²SCAN": {"on_each_member's_sign": {"agree": 4, "disagree": 0}, "on_each_pair's_order": {"agree": 5, "disagree": 0, "too_close_to_tell": 1}, "mean_difference": 0.015, "mean_absolute_difference_as_percent_of_the_mean_size": 4.5, "mean_absolute_difference_in_changes_between_members_as_percent_of_their_mean_size": 5.4}}}, {"quantity": "the Ga 2p shift of the nearest metal to an H on metal at charge −1, with the hole, in eV", "methods_and_checks": ["Plane-wave PAW DFT in VASP 6.6.1, with the potentials In_d, Ga_d_GW, Zn, O and H, at 450 eV, in a periodic amorphous cell of about 72 metal atoms, made self-consistent at the one k-point (¼, ¼, ¼). Each run begins with a rough one in PBEsol, which in a charged cell gives a BRMIX warning, as it starts from neutral atoms. Every run is a single point at a structure that r²SCAN relaxed in our DFT code, in a cell that a learned potential had quenched. A defect's structure is a minimum from a search about one site. It needn't be the lowest there, nor its charge the stable one. The cell has one defect for about 100 O, and a uniform background cancels any charge. Its O are matched to the perfect film's by the least movement, which also names any vacant site, and a distance from the defect is from the nearest of that site and its H. r²SCAN and LAK are meta-GGAs, and HSE06 is a screened hybrid. A shift is a core electron's binding energy, as XPS sees it, less its element's mean in the perfect cell. An initial-state shift has no hole, and is that of the depth of r²SCAN's 1s level, for the metals too. A shift with the hole comes from the cost in total energy of taking an electron from one atom's O 1s, In 3d, Ga 2p or Zn 2p shell and out of the cell, while the valence electrons relax, without spin, and the atoms and the other core electrons are held. That cost less the 1s level's depth is set against its mean over eight O, or two atoms of that metal, drawn at random from the perfect cell, and the difference is added to the initial-state shift. A defect's cell is aligned with the perfect one on the levels of the half of the atoms that lie furthest from the defect. The atoms described are any hydroxyl's O, the nearest metal to any H on metal and, where electrons are trapped, the nearby metal or pair of metals whose spheres gain most s electrons in r²SCAN. Beside an H, those must also match the metals that hold the electrons in our DFT code. If that leaves no O or no metal, the most changed one is added, which is that within 4 Å whose 1s level the defect moves most, up or down. In, Ga and Zn count as bonded to O within 2.65, 2.35 and 2.5 Å, and to H within 2.45, 2.2 and 2.25, and H to O within 1.3. An initial-state shift can have the wrong sign beside a defect: in our first 450 or so defects, r²SCAN's hole added 0.4 to 1.0 eV at a hydroxyl, and took 0.3 to 1.0 eV from a metal with trapped electrons, 0.2 ± 0.1 from a hydride's metal and 0.1 ± 0.2 from an O beside a vacancy. Beside a charged defect that was alone, with no free carriers, the shifts would be roughly 0.2 eV higher for each positive charge and lower for each negative one, which can be 100% of them, and that isn't added. The few drawn atoms leave the zero of the shifts with a hole unsure by about 0.04 eV, or 8% of a shift of 0.5 eV. In five defects' cells, a cutoff of 600 eV or four k-points moved r²SCAN's shifts by at most 0.01 eV, or 2% of their mean size. Between gases, such shifts were within about 5% of those of PySCF with all electrons, though each metal had only two or three gases. No larger cell was tried, and no second code has repeated a film. Against hydroxyls' measured O 1s shifts in eight crystalline hydroxides and oxyhydroxides, r²SCAN's were 14% (0.16 eV) off on average, mostly too small, which passes our bar of 25%. LAK's and HSE06's were 12% off. In amorphous InGaZnO₄, ZnGa₂O₄ and ZnAl₂O₄, seven separations of O 1s from a metal's line, less the same in that metal's own oxide, were 92% (0.23 eV) off in r²SCAN, which misses that bar, though the sources themselves scatter by 0.1 to 0.3 eV. The shifts of metal–metal bonds in GaSe and InSe had the right sign and were 33% too small, but are too few for a test. No shift at a vacancy or a hydride was checked."], "members": [{"member": "cell 6, site 143, Ga 59 (3 O and 1 H)", "note": "Its form leaves a lasting rearrangement of the film. Its form is of a sort that usually isn't the lowest at this charge.", "r²SCAN": 0.07, "LAK": 0.07, "HSE06": 0.07}, {"member": "cell 6, site 173, Ga 58 (3 O and 1 H)", "note": "Its form leaves a lasting rearrangement of the film. Its form is of a sort that usually isn't the lowest at this charge.", "r²SCAN": -0.03, "LAK": -0.04, "HSE06": -0.03}, {"member": "cell 7, site 106, Ga 54 (4 O and 1 H)", "note": "Its form is of a sort that usually isn't the lowest at this charge.", "r²SCAN": -0.7, "LAK": -0.68, "HSE06": -0.75}], "agreement": {"margin": 0.05, "all methods": {"on_each_member's_sign": {"agree": 2, "disagree": 0, "too_close_to_tell": 1}, "on_each_pair's_order": {"agree": 3, "disagree": 0}}, "LAK against r²SCAN": {"on_each_member's_sign": {"agree": 2, "disagree": 0, "too_close_to_tell": 1}, "on_each_pair's_order": {"agree": 3, "disagree": 0}, "mean_difference": 0.00333, "mean_absolute_difference_as_percent_of_the_mean_size": 3.7, "mean_absolute_difference_in_changes_between_members_as_percent_of_their_mean_size": 3.9}, "HSE06 against r²SCAN": {"on_each_member's_sign": {"agree": 2, "disagree": 0, "too_close_to_tell": 1}, "on_each_pair's_order": {"agree": 3, "disagree": 0}, "mean_difference": -0.0167, "mean_absolute_difference_as_percent_of_the_mean_size": 6.3, "mean_absolute_difference_in_changes_between_members_as_percent_of_their_mean_size": 6.5}}}]}